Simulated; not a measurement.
{"material": "Re in W at 400 K", "family": "solutes at the grain boundaries of liners, plugs and other chip metals", "design": {"metal": "W", "solute": "Re", "kelvin": 400}, "subject": "A solute's segregation to high-angle grain boundaries of a metal", "method": "The DFT code: r²SCAN with PAW at 420 eV and Gaussian smearing of 0.2 eV, extrapolated to none, with spin where the host is Co, and a starting spin on solutes that may keep one. One solute lies in a crystal of 96 to 128 atoms, or at one of three high-angle boundaries in a periodic bicrystal of 80 to 112. The learned potential PET-OMat (or PET-MAD, for Ti, and for O and F in Co, Mo and W) picks up to four sites at each, and DFT relaxes them. The boundaries' widths, the harmonic vibrations and the thermal expansion come from such a potential. White and Coghlan's isotherm combines the sites. Each energy is corrected, from DFT's stress, for the strain that the cell would release if the grain could swell or the boundary widen. The boundary's stiffness is the potential's.", "check_against_measurements": {"summary": "No usable free energy of one solute was found measured in any of these metals, so the checks are on others. On fourteen pairs in Cu, Ni, Al, Pt and Nb, the change between two solutes was 0.28 eV off, against 0.46 for predicting no change, and on ten in Fe it was 0.55 against 0.35, mostly since P and S were 1.1 and 0.7 eV too strong, with nearly every large change in the right direction. The measured values were about 0.6 of ours, so the error grows with the strength. Four pairs in hcp metals were checked, which is too few for a verdict. Ca and Y in Mg (−0.37 and −0.25 eV) were near the −0.32 and −0.27 that we derived from single boundaries' profiles (Mouhib 2024, whose own value from the peak is about −0.16, and Robson 2016). Co and Cr in Zr were too strong by 1.2 and 0.5 eV, against tracer diffusion's −0.07 and 0 (Corvalán Moya 2007), and the cause is unchecked. In an as-grown Ru film, which needn't be at equilibrium, one impurity that segregates in our calculation wasn't enriched at the boundaries (Wang and co-workers). Nothing checks the deepest site or the added volume, and the clean boundaries' energies, which the reports print, failed a check against hot metals, by threefold in W and Mo.", "properties": {"free energy of segregation to the boundaries": {"bar": "unchecked", "least_change_taken_as_resolved": "0.7 eV"}}, "failed": {"a clean boundary's energy": "an error in a change of 0.60 in the logarithm, against a bar of 0.30 and 0.50 for predicting no change"}}, "limits": "Three ordered boundaries stand for a polycrystal's. The sites fill independently, so solutes neither attract nor repel one another, beyond their own images 5 to 10 Å away. Whether the solute would dissolve or precipitate isn't tested. A site is set aside if the boundary rebuilds around it and stays so without the solute. In the small cell one grain can slide about 1 Å towards a solute. Such sites are kept, and their number is rough. A solute with no preference comes out near −0.05 eV, since the sites that are counted can make several monolayers. The boundaries in Ti, hcp Co and Au include twins or other boundaries of low energy, since some that are more general rebuild in the potential. r²SCAN in the DFT code gives hcp Co a fault of −75 mJ/m², against a measured 27 (Korner 1983), and magnetises Pd, which is held nonmagnetic here. The causes are unchecked. A solute with spin starts from one state in each cell, and no lower one is sought. In test cells of non-magnetic metals, of which only Cu's had a grain boundary, other starts lowered none by more than 0.13 eV, except Co in Au (0.7 eV). At the twist boundaries of Ti and hcp Co, the k-mesh lacks some of the cell's symmetry along its long axis, which the DFT code may warn of. The effect wasn't measured.", "values": [{"property": "volume that one dissolved atom adds", "value": -1.124, "unit": "Å³"}, {"property": "free energy of segregation to the boundaries", "value": -0.603, "unit": "eV"}, {"property": "segregation energy at the deepest site that was calculated", "value": -0.717, "unit": "eV"}], "free_energy_of_segregation_eV_by_kelvin": {"400": -0.603, "500": -0.583, "600": -0.563, "700": -0.546, "800": -0.53, "900": -0.516}, "report": "W is bcc here, with a = 3.169 Å and a bulk modulus of 320 GPa.\nIn the grain, Re (in place of one W, 14 neighbours at 2.74–3.16 Å and the next at 4.48) changes the volume by -1.12 Å³, or -7% of one W atom's. The learned potential PET-OMat relaxed that cell, and r²SCAN relaxed it further.\nThe energy to move one Re from the grain to each site, without vibrations, so that a negative one attracts it. The learned potential PET-OMat picked and first relaxed these sites, and r²SCAN in the DFT code relaxed them further wherever its forces asked for that. A site's number names a place in that clean boundary, and is the same for every solute in this metal. Its count can take in other sites that are nearly alike.\n  Σ3(111) tilt, clean 2.58 J/m² at 0 K:\n    -0.68 eV, counted as 11.5 sites/nm² (in place of one W, 0.0 Å from site 1, with like sites only 2.49 Å apart, 11 neighbours at 2.48–3.04 Å and the next at 4.17)\n    -0.29 eV, counted as 11.5 sites/nm² (in place of one W, 0.0 Å from site 2, 13 neighbours at 2.68–3.29 Å and the next at 4.02)\n    -0.14 eV, counted as 11.5 sites/nm² (in place of one W, 0.0 Å from site 4, 14 neighbours at 2.74–3.17 Å and the next at 4.47)\n  Σ5(310) tilt, clean 2.38 J/m² at 0 K:\n    -0.41 eV, counted as 12.6 sites/nm² (in place of one W, 0.0 Å from site 1, with like sites only 2.57 Å apart, 13 neighbours at 2.55–3.53 Å and the next at 4.09)\n    -0.27 eV, counted as 12.6 sites/nm² (in place of one W, 0.0 Å from site 3, 13 neighbours at 2.66–3.18 Å and the next at 4.08)\n    -0.12 eV, counted as 12.6 sites/nm² (in place of one W, 0.0 Å from site 4, 14 neighbours at 2.66–3.36 Å and the next at 4.39)\n  Σ5(210) tilt, clean 2.93 J/m² at 0 K:\n    -0.72 eV, counted as 4.5 sites/nm² (in place of one W, 0.1 Å from site 2, 12 neighbours at 2.54–3.18 Å and the next at 4.11)\n    -0.54 eV, counted as 4.5 sites/nm² (in place of one W, 0.1 Å from site 1, 12 neighbours at 2.51–3.18 Å and the next at 4.10)\n    -0.51 eV, counted as 4.5 sites/nm² (in place of one W, 0.0 Å from site 4, 12 neighbours at 2.51–3.20 Å and the next at 4.04)\n    Sites set aside, since the metal stayed rebuilt in the potential once the solute was gone: 2.\nTo the three boundaries together, at 400 K and a quarter of a monolayer, the free energy of segregation is -0.60 eV. It would be -0.63 without the vibrations and thermal expansion, which are the learned potential's, on the structures that it relaxed.\nThe isotherm gives every solute a lone atom's energy, even on neighbouring sites. If only every second one could fill where like sites are marked as close, and no site but those listed, the free energy would be -0.52 eV.", "cells": [{"cell": "clean grain", "k_mesh": [6, 6, 6], "energy_eV": -1330853.9643856292, "stress_GPa": [[0.0317, 0.0, -0.0], [0.0, 0.0317, 0.0], [-0.0, 0.0, 0.0317]], "total_site_moment_bohr_magnetons": 0.0, "start_made_by": "the ideal lattice", "start_angstrom": {"symbols": ["W", "W", "W", "W", "W", "W", "W", "W", "W", "W", "W", "W", "W", "W", "W", "W", "W", "W", "W", "W", "W", "W", "W", "W", "W", "W", "W", "W", "W", "W", "W", "W", "W", "W", "W", "W", "W", "W", "W", "W", "W", "W", "W", "W", "W", "W", "W", "W", "W", "W", "W", "W", "W", "W", "W", "W", "W", "W", "W", "W", "W", "W", "W", "W", "W", "W", "W", "W", "W", "W", "W", "W", "W", "W", "W", "W", "W", "W", "W", "W", "W", "W", "W", "W", "W", "W", "W", "W", "W", "W", "W", "W", "W", "W", "W", "W", "W", "W", "W", "W", "W", "W", "W", "W", "W", "W", "W", "W", "W", "W", "W", "W", "W", "W", "W", "W", "W", "W", "W", "W", "W", "W", "W", "W", "W", "W", "W", "W"], "cell": [[12.6752, 0.0, 0.0], [0.0, 12.6752, 0.0], [0.0, 0.0, 12.6752]], "positions": [[0.0, 0.0, 0.0], [1.5844, 1.5844, 1.5844], [0.0, 0.0, 3.1688], [1.5844, 1.5844, 4.7532], [0.0, 0.0, 6.3376], [1.5844, 1.5844, 7.922], [0.0, 0.0, 9.5064], [1.5844, 1.5844, 11.0908], [0.0, 3.1688, 0.0], [1.5844, 4.7532, 1.5844], [0.0, 3.1688, 3.1688], [1.5844, 4.7532, 4.7532], [0.0, 3.1688, 6.3376], [1.5844, 4.7532, 7.922], [0.0, 3.1688, 9.5064], [1.5844, 4.7532, 11.0908], [0.0, 6.3376, 0.0], [1.5844, 7.922, 1.5844], [0.0, 6.3376, 3.1688], [1.5844, 7.922, 4.7532], [0.0, 6.3376, 6.3376], [1.5844, 7.922, 7.922], [0.0, 6.3376, 9.5064], [1.5844, 7.922, 11.0908], [0.0, 9.5064, 0.0], [1.5844, 11.0908, 1.5844], [0.0, 9.5064, 3.1688], [1.5844, 11.0908, 4.7532], [0.0, 9.5064, 6.3376], [1.5844, 11.0908, 7.922], [0.0, 9.5064, 9.5064], [1.5844, 11.0908, 11.0908], [3.1688, 0.0, 0.0], [4.7532, 1.5844, 1.5844], [3.1688, 0.0, 3.1688], [4.7532, 1.5844, 4.7532], [3.1688, 0.0, 6.3376], [4.7532, 1.5844, 7.922], [3.1688, 0.0, 9.5064], [4.7532, 1.5844, 11.0908], [3.1688, 3.1688, 0.0], [4.7532, 4.7532, 1.5844], [3.1688, 3.1688, 3.1688], [4.7532, 4.7532, 4.7532], [3.1688, 3.1688, 6.3376], [4.7532, 4.7532, 7.922], [3.1688, 3.1688, 9.5064], [4.7532, 4.7532, 11.0908], [3.1688, 6.3376, 0.0], [4.7532, 7.922, 1.5844], [3.1688, 6.3376, 3.1688], [4.7532, 7.922, 4.7532], [3.1688, 6.3376, 6.3376], [4.7532, 7.922, 7.922], [3.1688, 6.3376, 9.5064], [4.7532, 7.922, 11.0908], [3.1688, 9.5064, 0.0], [4.7532, 11.0908, 1.5844], [3.1688, 9.5064, 3.1688], [4.7532, 11.0908, 4.7532], [3.1688, 9.5064, 6.3376], [4.7532, 11.0908, 7.922], [3.1688, 9.5064, 9.5064], [4.7532, 11.0908, 11.0908], [6.3376, 0.0, 0.0], [7.922, 1.5844, 1.5844], [6.3376, 0.0, 3.1688], [7.922, 1.5844, 4.7532], [6.3376, 0.0, 6.3376], [7.922, 1.5844, 7.922], [6.3376, 0.0, 9.5064], [7.922, 1.5844, 11.0908], [6.3376, 3.1688, 0.0], [7.922, 4.7532, 1.5844], [6.3376, 3.1688, 3.1688], [7.922, 4.7532, 4.7532], [6.3376, 3.1688, 6.3376], [7.922, 4.7532, 7.922], [6.3376, 3.1688, 9.5064], [7.922, 4.7532, 11.0908], [6.3376, 6.3376, 0.0], [7.922, 7.922, 1.5844], [6.3376, 6.3376, 3.1688], [7.922, 7.922, 4.7532], [6.3376, 6.3376, 6.3376], [7.922, 7.922, 7.922], [6.3376, 6.3376, 9.5064], [7.922, 7.922, 11.0908], [6.3376, 9.5064, 0.0], [7.922, 11.0908, 1.5844], [6.3376, 9.5064, 3.1688], [7.922, 11.0908, 4.7532], [6.3376, 9.5064, 6.3376], [7.922, 11.0908, 7.922], [6.3376, 9.5064, 9.5064], [7.922, 11.0908, 11.0908], [9.5064, 0.0, 0.0], [11.0908, 1.5844, 1.5844], [9.5064, 0.0, 3.1688], [11.0908, 1.5844, 4.7532], [9.5064, 0.0, 6.3376], [11.0908, 1.5844, 7.922], [9.5064, 0.0, 9.5064], [11.0908, 1.5844, 11.0908], [9.5064, 3.1688, 0.0], [11.0908, 4.7532, 1.5844], [9.5064, 3.1688, 3.1688], [11.0908, 4.7532, 4.7532], [9.5064, 3.1688, 6.3376], [11.0908, 4.7532, 7.922], [9.5064, 3.1688, 9.5064], [11.0908, 4.7532, 11.0908], [9.5064, 6.3376, 0.0], [11.0908, 7.922, 1.5844], [9.5064, 6.3376, 3.1688], [11.0908, 7.922, 4.7532], [9.5064, 6.3376, 6.3376], [11.0908, 7.922, 7.922], [9.5064, 6.3376, 9.5064], [11.0908, 7.922, 11.0908], [9.5064, 9.5064, 0.0], [11.0908, 11.0908, 1.5844], [9.5064, 9.5064, 3.1688], [11.0908, 11.0908, 4.7532], [9.5064, 9.5064, 6.3376], [11.0908, 11.0908, 7.922], [9.5064, 9.5064, 9.5064], [11.0908, 11.0908, 11.0908]]}, "relaxed_by_dft_angstrom": {"symbols": ["W", "W", "W", "W", "W", "W", "W", "W", "W", "W", "W", "W", "W", "W", "W", "W", "W", "W", "W", "W", "W", "W", "W", "W", "W", "W", "W", "W", "W", "W", "W", "W", "W", "W", "W", "W", "W", "W", "W", "W", "W", "W", "W", "W", "W", "W", "W", "W", "W", "W", "W", "W", "W", "W", "W", "W", "W", "W", "W", "W", "W", "W", "W", "W", "W", "W", "W", "W", "W", "W", "W", "W", "W", "W", "W", "W", "W", "W", "W", "W", "W", "W", "W", "W", "W", "W", "W", "W", "W", "W", "W", "W", "W", "W", "W", "W", "W", "W", "W", "W", "W", "W", "W", "W", "W", "W", "W", "W", "W", "W", "W", "W", "W", "W", "W", "W", "W", "W", "W", "W", "W", "W", "W", "W", "W", "W", "W", "W"], "cell": [[12.6752, 0.0, 0.0], [0.0, 12.6752, 0.0], [0.0, 0.0, 12.6752]], "positions": [[-0.0, -0.0, -0.0], [1.5844, 1.5844, 1.5844], [-0.0, -0.0, 3.1688], [1.5844, 1.5844, 4.7532], [-0.0, -0.0, 6.3376], [1.5844, 1.5844, 7.922], [-0.0, -0.0, 9.5064], [1.5844, 1.5844, 11.0908], [-0.0, 3.1688, -0.0], [1.5844, 4.7532, 1.5844], [-0.0, 3.1688, 3.1688], [1.5844, 4.7532, 4.7532], [-0.0, 3.1688, 6.3376], [1.5844, 4.7532, 7.922], [-0.0, 3.1688, 9.5064], [1.5844, 4.7532, 11.0908], [-0.0, 6.3376, -0.0], [1.5844, 7.922, 1.5844], [-0.0, 6.3376, 3.1688], [1.5844, 7.922, 4.7532], [-0.0, 6.3376, 6.3376], [1.5844, 7.922, 7.922], [-0.0, 6.3376, 9.5064], [1.5844, 7.922, 11.0908], [-0.0, 9.5064, -0.0], [1.5844, 11.0908, 1.5844], [-0.0, 9.5064, 3.1688], [1.5844, 11.0908, 4.7532], [-0.0, 9.5064, 6.3376], [1.5844, 11.0908, 7.922], [-0.0, 9.5064, 9.5064], [1.5844, 11.0908, 11.0908], [3.1688, -0.0, -0.0], [4.7532, 1.5844, 1.5844], [3.1688, -0.0, 3.1688], [4.7532, 1.5844, 4.7532], [3.1688, -0.0, 6.3376], [4.7532, 1.5844, 7.922], [3.1688, -0.0, 9.5064], [4.7532, 1.5844, 11.0908], [3.1688, 3.1688, -0.0], [4.7532, 4.7532, 1.5844], [3.1688, 3.1688, 3.1688], [4.7532, 4.7532, 4.7532], [3.1688, 3.1688, 6.3376], [4.7532, 4.7532, 7.922], [3.1688, 3.1688, 9.5064], [4.7532, 4.7532, 11.0908], [3.1688, 6.3376, -0.0], [4.7532, 7.922, 1.5844], [3.1688, 6.3376, 3.1688], [4.7532, 7.922, 4.7532], [3.1688, 6.3376, 6.3376], [4.7532, 7.922, 7.922], [3.1688, 6.3376, 9.5064], [4.7532, 7.922, 11.0908], [3.1688, 9.5064, -0.0], [4.7532, 11.0908, 1.5844], [3.1688, 9.5064, 3.1688], [4.7532, 11.0908, 4.7532], [3.1688, 9.5064, 6.3376], [4.7532, 11.0908, 7.922], [3.1688, 9.5064, 9.5064], [4.7532, 11.0908, 11.0908], [6.3376, -0.0, -0.0], [7.922, 1.5844, 1.5844], [6.3376, -0.0, 3.1688], [7.922, 1.5844, 4.7532], [6.3376, -0.0, 6.3376], [7.922, 1.5844, 7.922], [6.3376, -0.0, 9.5064], [7.922, 1.5844, 11.0908], [6.3376, 3.1688, -0.0], [7.922, 4.7532, 1.5844], [6.3376, 3.1688, 3.1688], [7.922, 4.7532, 4.7532], [6.3376, 3.1688, 6.3376], [7.922, 4.7532, 7.922], [6.3376, 3.1688, 9.5064], [7.922, 4.7532, 11.0908], [6.3376, 6.3376, -0.0], [7.922, 7.922, 1.5844], [6.3376, 6.3376, 3.1688], [7.922, 7.922, 4.7532], [6.3376, 6.3376, 6.3376], [7.922, 7.922, 7.922], [6.3376, 6.3376, 9.5064], [7.922, 7.922, 11.0908], [6.3376, 9.5064, -0.0], [7.922, 11.0908, 1.5844], [6.3376, 9.5064, 3.1688], [7.922, 11.0908, 4.7532], [6.3376, 9.5064, 6.3376], [7.922, 11.0908, 7.922], [6.3376, 9.5064, 9.5064], [7.922, 11.0908, 11.0908], [9.5064, -0.0, -0.0], [11.0908, 1.5844, 1.5844], [9.5064, -0.0, 3.1688], [11.0908, 1.5844, 4.7532], [9.5064, -0.0, 6.3376], [11.0908, 1.5844, 7.922], [9.5064, -0.0, 9.5064], [11.0908, 1.5844, 11.0908], [9.5064, 3.1688, -0.0], [11.0908, 4.7532, 1.5844], [9.5064, 3.1688, 3.1688], [11.0908, 4.7532, 4.7532], [9.5064, 3.1688, 6.3376], [11.0908, 4.7532, 7.922], [9.5064, 3.1688, 9.5064], [11.0908, 4.7532, 11.0908], [9.5064, 6.3376, -0.0], [11.0908, 7.922, 1.5844], [9.5064, 6.3376, 3.1688], [11.0908, 7.922, 4.7532], [9.5064, 6.3376, 6.3376], [11.0908, 7.922, 7.922], [9.5064, 6.3376, 9.5064], [11.0908, 7.922, 11.0908], [9.5064, 9.5064, -0.0], [11.0908, 11.0908, 1.5844], [9.5064, 9.5064, 3.1688], [11.0908, 11.0908, 4.7532], [9.5064, 9.5064, 6.3376], [11.0908, 11.0908, 7.922], [9.5064, 9.5064, 9.5064], [11.0908, 11.0908, 11.0908]]}}, {"cell": "grain with one Re", "site": "in place of one W, 14 neighbours at 2.74–3.16 Å and the next at 4.48", "energy_from_the_grain_eV": 0.0, "k_mesh": [6, 6, 6], "energy_eV": -1331337.3663003158, "stress_GPa": [[0.2082, 0.0, 0.0], [0.0, 0.2082, 0.0], [0.0, 0.0, 0.2082]], "total_site_moment_bohr_magnetons": 0.0, "start_made_by": "relaxation in the learned potential PET-OMat", "start_angstrom": {"symbols": ["Re", "W", "W", "W", "W", "W", "W", "W", "W", "W", "W", "W", "W", "W", "W", "W", "W", "W", "W", "W", "W", "W", "W", "W", "W", "W", "W", "W", "W", "W", "W", "W", "W", "W", "W", "W", "W", "W", "W", "W", "W", "W", "W", "W", "W", "W", "W", "W", "W", "W", "W", "W", "W", "W", "W", "W", "W", "W", "W", "W", "W", "W", "W", "W", "W", "W", "W", "W", "W", "W", "W", "W", "W", "W", "W", "W", "W", "W", "W", "W", "W", "W", "W", "W", "W", "W", "W", "W", "W", "W", "W", "W", "W", "W", "W", "W", "W", "W", "W", "W", "W", "W", "W", "W", "W", "W", "W", "W", "W", "W", "W", "W", "W", "W", "W", "W", "W", "W", "W", "W", "W", "W", "W", "W", "W", "W", "W", "W"], "cell": [[12.6752, 0.0, 0.0], [0.0, 12.6752, 0.0], [0.0, 0.0, 12.6752]], "positions": [[0.000457, 0.001355, 0.004553], [1.583428, 1.584326, 1.587523], [0.000457, 0.001355, 3.168057], [1.584605, 1.585503, 4.756531], [0.000457, 0.001355, 6.342153], [1.584605, 1.585503, 7.927775], [0.000457, 0.001355, 9.516248], [1.583428, 1.584326, 11.096782], [0.000457, 3.16486, 0.004553], [1.584605, 4.753334, 1.588701], [0.000457, 3.167893, 3.17109], [1.58463, 4.754302, 4.7575], [0.000457, 3.16959, 6.342153], [1.58463, 4.754302, 7.926806], [0.000457, 3.167893, 9.513215], [1.584605, 4.753334, 11.095605], [0.000457, 6.338955, 0.004553], [1.584605, 7.924577, 1.588701], [0.000457, 6.338955, 3.172787], [1.58463, 7.923608, 4.7575], [0.000457, 6.338955, 6.342153], [1.58463, 7.923608, 7.926806], [0.000457, 6.338955, 9.511518], [1.584605, 7.924577, 11.095605], [0.000457, 9.513051, 0.004553], [1.583428, 11.093585, 1.587523], [0.000457, 9.510018, 3.17109], [1.584605, 11.092407, 4.756531], [0.000457, 9.508321, 6.342153], [1.584605, 11.092407, 7.927775], [0.000457, 9.510018, 9.513215], [1.583428, 11.093585, 11.096782], [3.163961, 0.001355, 0.004553], [4.752435, 1.585503, 1.588701], [3.166995, 0.001355, 3.17109], [4.753404, 1.585529, 4.7575], [3.168692, 0.001355, 6.342153], [4.753404, 1.585529, 7.926806], [3.166995, 0.001355, 9.513215], [4.752435, 1.585503, 11.095605], [3.166995, 3.167893, 0.004553], [4.753404, 4.754302, 1.588726], [3.169683, 3.170581, 3.173779], [4.753484, 4.754383, 4.75758], [3.169313, 3.170211, 6.342153], [4.753484, 4.754383, 7.926725], [3.169683, 3.170581, 9.510527], [4.753404, 4.754302, 11.09558], [3.168692, 6.338955, 0.004553], [4.753404, 7.923608, 1.588726], [3.169313, 6.338955, 3.173409], [4.753484, 7.923528, 4.75758], [3.169212, 6.338955, 6.342153], [4.753484, 7.923528, 7.926725], [3.169313, 6.338955, 9.510897], [4.753404, 7.923608, 11.09558], [3.166995, 9.510018, 0.004553], [4.752435, 11.092407, 1.588701], [3.169683, 9.50733, 3.173779], [4.753404, 11.092382, 4.7575], [3.169313, 9.5077, 6.342153], [4.753404, 11.092382, 7.926806], [3.169683, 9.50733, 9.510527], [4.752435, 11.092407, 11.095605], [6.338057, 0.001355, 0.004553], [7.923679, 1.585503, 1.588701], [6.338057, 0.001355, 3.172787], [7.92271, 1.585529, 4.7575], [6.338057, 0.001355, 6.342153], [7.92271, 1.585529, 7.926806], [6.338057, 0.001355, 9.511518], [7.923679, 1.585503, 11.095605], [6.338057, 3.16959, 0.004553], [7.92271, 4.754302, 1.588726], [6.338057, 3.170211, 3.173409], [7.92263, 4.754383, 4.75758], [6.338057, 3.17011, 6.342153], [7.92263, 4.754383, 7.926725], [6.338057, 3.170211, 9.510897], [7.92271, 4.754302, 11.09558], [6.338057, 6.338955, 0.004553], [7.92271, 7.923608, 1.588726], [6.338057, 6.338955, 3.173308], [7.92263, 7.923528, 4.75758], [6.338057, 6.338955, 6.342153], [7.92263, 7.923528, 7.926725], [6.338057, 6.338955, 9.510998], [7.92271, 7.923608, 11.09558], [6.338057, 9.508321, 0.004553], [7.923679, 11.092407, 1.588701], [6.338057, 9.5077, 3.173409], [7.92271, 11.092382, 4.7575], [6.338057, 9.507801, 6.342153], [7.92271, 11.092382, 7.926806], [6.338057, 9.5077, 9.510897], [7.923679, 11.092407, 11.095605], [9.512153, 0.001355, 0.004553], [11.092687, 1.584326, 1.587523], [9.509119, 0.001355, 3.17109], [11.091509, 1.585503, 4.756531], [9.507423, 0.001355, 6.342153], [11.091509, 1.585503, 7.927775], [9.509119, 0.001355, 9.513215], [11.092687, 1.584326, 11.096782], [9.509119, 3.167893, 0.004553], [11.091509, 4.753334, 1.588701], [9.506431, 3.170581, 3.173779], [11.091484, 4.754302, 4.7575], [9.506801, 3.170211, 6.342153], [11.091484, 4.754302, 7.926806], [9.506431, 3.170581, 9.510527], [11.091509, 4.753334, 11.095605], [9.507423, 6.338955, 0.004553], [11.091509, 7.924577, 1.588701], [9.506801, 6.338955, 3.173409], [11.091484, 7.923608, 4.7575], [9.506902, 6.338955, 6.342153], [11.091484, 7.923608, 7.926806], [9.506801, 6.338955, 9.510897], [11.091509, 7.924577, 11.095605], [9.509119, 9.510018, 0.004553], [11.092687, 11.093585, 1.587523], [9.506431, 9.50733, 3.173779], [11.091509, 11.092407, 4.756531], [9.506801, 9.5077, 6.342153], [11.091509, 11.092407, 7.927775], [9.506431, 9.50733, 9.510527], [11.092687, 11.093585, 11.096782]]}, "relaxed_by_dft_angstrom": {"symbols": ["Re", "W", "W", "W", "W", "W", "W", "W", "W", "W", "W", "W", "W", "W", "W", "W", "W", "W", "W", "W", "W", "W", "W", "W", "W", "W", "W", "W", "W", "W", "W", "W", "W", "W", "W", "W", "W", "W", "W", "W", "W", "W", "W", "W", "W", "W", "W", "W", "W", "W", "W", "W", "W", "W", "W", "W", "W", "W", "W", "W", "W", "W", "W", "W", "W", "W", "W", "W", "W", "W", "W", "W", "W", "W", "W", "W", "W", "W", "W", "W", "W", "W", "W", "W", "W", "W", "W", "W", "W", "W", "W", "W", "W", "W", "W", "W", "W", "W", "W", "W", "W", "W", "W", "W", "W", "W", "W", "W", "W", "W", "W", "W", "W", "W", "W", "W", "W", "W", "W", "W", "W", "W", "W", "W", "W", "W", "W", "W"], "cell": [[12.6752, 0.0, 0.0], [0.0, 12.6752, 0.0], [0.0, 0.0, 12.6752]], "positions": [[0.000457, 0.001355, 0.004553], [1.582087, 1.582985, 1.586183], [0.000457, 0.001355, 3.167404], [1.584783, 1.585682, 4.756219], [0.000457, 0.001355, 6.342153], [1.584783, 1.585682, 7.928086], [0.000457, 0.001355, 9.516901], [1.582087, 1.582985, 11.098123], [0.000457, 3.164207, 0.004553], [1.584783, 4.753022, 1.588879], [0.000457, 3.168097, 3.171295], [1.58446, 4.754706, 4.757903], [0.000457, 3.169891, 6.342153], [1.58446, 4.754706, 7.926402], [0.000457, 3.168097, 9.513011], [1.584783, 4.753022, 11.095426], [0.000457, 6.338955, 0.004553], [1.584783, 7.924889, 1.588879], [0.000457, 6.338955, 3.173089], [1.58446, 7.923205, 4.757903], [0.000457, 6.338955, 6.342153], [1.58446, 7.923205, 7.926402], [0.000457, 6.338955, 9.511217], [1.584783, 7.924889, 11.095426], [0.000457, 9.513704, 0.004553], [1.582087, 11.094925, 1.586183], [0.000457, 9.509814, 3.171295], [1.584783, 11.092229, 4.756219], [0.000457, 9.508019, 6.342153], [1.584783, 11.092229, 7.928086], [0.000457, 9.509814, 9.513011], [1.582087, 11.094925, 11.098123], [3.163309, 0.001355, 0.004553], [4.752124, 1.585682, 1.588879], [3.167199, 0.001355, 3.171295], [4.753807, 1.585359, 4.757903], [3.168993, 0.001355, 6.342153], [4.753807, 1.585359, 7.926402], [3.167199, 0.001355, 9.513011], [4.752124, 1.585682, 11.095426], [3.167199, 3.168097, 0.004553], [4.753807, 4.754706, 1.588556], [3.169775, 3.170673, 3.173871], [4.753438, 4.754337, 4.757534], [3.16929, 3.170189, 6.342153], [4.753438, 4.754337, 7.926772], [3.169775, 3.170673, 9.510435], [4.753807, 4.754706, 11.095749], [3.168993, 6.338955, 0.004553], [4.753807, 7.923205, 1.588556], [3.16929, 6.338955, 3.173386], [4.753438, 7.923574, 4.757534], [3.168713, 6.338955, 6.342153], [4.753438, 7.923574, 7.926772], [3.16929, 6.338955, 9.510919], [4.753807, 7.923205, 11.095749], [3.167199, 9.509814, 0.004553], [4.752124, 11.092229, 1.588879], [3.169775, 9.507237, 3.173871], [4.753807, 11.092552, 4.757903], [3.16929, 9.507722, 6.342153], [4.753807, 11.092552, 7.926402], [3.169775, 9.507237, 9.510435], [4.752124, 11.092229, 11.095426], [6.338057, 0.001355, 0.004553], [7.92399, 1.585682, 1.588879], [6.338057, 0.001355, 3.173089], [7.922307, 1.585359, 4.757903], [6.338057, 0.001355, 6.342153], [7.922307, 1.585359, 7.926402], [6.338057, 0.001355, 9.511217], [7.92399, 1.585682, 11.095426], [6.338057, 3.169891, 0.004553], [7.922307, 4.754706, 1.588556], [6.338057, 3.170189, 3.173386], [7.922676, 4.754337, 4.757534], [6.338057, 3.169611, 6.342153], [7.922676, 4.754337, 7.926772], [6.338057, 3.170189, 9.510919], [7.922307, 4.754706, 11.095749], [6.338057, 6.338955, 0.004553], [7.922307, 7.923205, 1.588556], [6.338057, 6.338955, 3.172808], [7.922676, 7.923574, 4.757534], [6.338057, 6.338955, 6.342153], [7.922676, 7.923574, 7.926772], [6.338057, 6.338955, 9.511497], [7.922307, 7.923205, 11.095749], [6.338057, 9.508019, 0.004553], [7.92399, 11.092229, 1.588879], [6.338057, 9.507722, 3.173386], [7.922307, 11.092552, 4.757903], [6.338057, 9.5083, 6.342153], [7.922307, 11.092552, 7.926402], [6.338057, 9.507722, 9.510919], [7.92399, 11.092229, 11.095426], [9.512805, 0.001355, 0.004553], [11.094027, 1.582985, 1.586183], [9.508915, 0.001355, 3.171295], [11.091331, 1.585682, 4.756219], [9.507121, 0.001355, 6.342153], [11.091331, 1.585682, 7.928086], [9.508915, 0.001355, 9.513011], [11.094027, 1.582985, 11.098123], [9.508915, 3.168097, 0.004553], [11.091331, 4.753022, 1.588879], [9.506339, 3.170673, 3.173871], [11.091654, 4.754706, 4.757903], [9.506824, 3.170189, 6.342153], [11.091654, 4.754706, 7.926402], [9.506339, 3.170673, 9.510435], [11.091331, 4.753022, 11.095426], [9.507121, 6.338955, 0.004553], [11.091331, 7.924889, 1.588879], [9.506824, 6.338955, 3.173386], [11.091654, 7.923205, 4.757903], [9.507402, 6.338955, 6.342153], [11.091654, 7.923205, 7.926402], [9.506824, 6.338955, 9.510919], [11.091331, 7.924889, 11.095426], [9.508915, 9.509814, 0.004553], [11.094027, 11.094925, 1.586183], [9.506339, 9.507237, 3.173871], [11.091331, 11.092229, 4.756219], [9.506824, 9.507722, 6.342153], [11.091331, 11.092229, 7.928086], [9.506339, 9.507237, 9.510435], [11.094027, 11.094925, 11.098123]]}}, {"cell": "clean Σ3(111) tilt boundary", "k_mesh": [5, 5, 2], "energy_eV": -998118.0298213629, "stress_GPa": [[3.2011, 0.0045, -0.0], [0.0045, 3.2063, 0.0], [-0.0, 0.0, 0.6049]], "total_site_moment_bohr_magnetons": 0.0, "start_made_by": "relaxation in the learned potential PET-OMat", "start_angstrom": {"symbols": ["W", "W", "W", "W", "W", "W", "W", "W", "W", "W", "W", "W", "W", "W", "W", "W", "W", "W", "W", "W", "W", "W", "W", "W", "W", "W", "W", "W", "W", "W", "W", "W", "W", "W", "W", "W", "W", "W", "W", "W", "W", "W", "W", "W", "W", "W", "W", "W", "W", "W", "W", "W", "W", "W", "W", "W", "W", "W", "W", "W", "W", "W", "W", "W", "W", "W", "W", "W", "W", "W", "W", "W", "W", "W", "W", "W", "W", "W", "W", "W", "W", "W", "W", "W", "W", "W", "W", "W", "W", "W", "W", "W", "W", "W", "W", "W"], "cell": [[8.96272, -0.0, -0.0], [4.48136, 7.761943, -0.0], [-2.24068, 1.293657, 22.683283]], "positions": [[3.373783, 1.951391, 17.48035], [5.614534, 3.245007, 18.725477], [7.855053, 4.538757, 19.48855], [3.374066, 1.951228, 20.377689], [5.614447, 3.245057, 21.345914], [7.854928, 4.538829, 22.229298], [1.132801, 0.657908, 0.478503], [3.373283, 1.95168, 1.361887], [5.613664, 3.245509, 2.330112], [1.132676, 0.65798, 3.219251], [3.373195, 1.95173, 3.982324], [5.613946, 3.245346, 5.227451], [5.614208, 3.245195, 16.236951], [3.373164, 4.539063, 15.473301], [3.37325, 1.951699, 14.583852], [5.613972, 3.245331, 13.614098], [3.37338, 4.538938, 12.741907], [3.373524, 1.95154, 11.819066], [5.614205, 3.245197, 10.888735], [1.132989, 0.657799, 9.965894], [3.373757, 1.951406, 9.093703], [5.614479, 3.245039, 8.123949], [1.133206, 0.657674, 7.2345], [3.373521, 1.951542, 6.47085], [5.614463, 5.832362, 17.48035], [7.855214, 7.125979, 18.725477], [10.095733, 8.419729, 19.48855], [5.614745, 5.832199, 20.377689], [7.855127, 7.126029, 21.345914], [10.095608, 8.419801, 22.229298], [3.373481, 4.538879, 0.478503], [5.613963, 5.832651, 1.361887], [7.854344, 7.126481, 2.330112], [3.373356, 4.538952, 3.219251], [5.613875, 5.832702, 3.982324], [7.854626, 7.126318, 5.227451], [7.854888, 7.126167, 16.236951], [5.613844, 8.420034, 15.473301], [5.61393, 5.83267, 14.583852], [7.854652, 7.126303, 13.614098], [5.61406, 8.419909, 12.741907], [5.614204, 5.832512, 11.819066], [7.854885, 7.126169, 10.888735], [3.373669, 4.538771, 9.965894], [5.614437, 5.832377, 9.093703], [7.855159, 7.12601, 8.123949], [3.373886, 4.538646, 7.2345], [5.614201, 5.832514, 6.47085], [-1.107577, 1.951391, 17.48035], [1.133174, 3.245007, 18.725477], [3.373693, 4.538757, 19.48855], [-1.107294, 1.951228, 20.377689], [1.133087, 3.245057, 21.345914], [3.373568, 4.538829, 22.229298], [5.614161, 0.657908, 0.478503], [7.854642, 1.95168, 1.361887], [10.095024, 3.245509, 2.330112], [5.614036, 0.65798, 3.219251], [7.854555, 1.95173, 3.982324], [10.095306, 3.245346, 5.227451], [1.132848, 3.245195, 16.236951], [7.854524, 4.539063, 15.473301], [7.85461, 1.951699, 14.583852], [1.132612, 3.245331, 13.614098], [7.85474, 4.538938, 12.741907], [7.854884, 1.95154, 11.819066], [1.132845, 3.245197, 10.888735], [5.614349, 0.657799, 9.965894], [7.855117, 1.951406, 9.093703], [1.133119, 3.245039, 8.123949], [5.614566, 0.657674, 7.2345], [7.854881, 1.951542, 6.47085], [1.133103, 5.832362, 17.48035], [3.373854, 7.125979, 18.725477], [5.614373, 8.419729, 19.48855], [1.133386, 5.832199, 20.377689], [3.373767, 7.126029, 21.345914], [5.614248, 8.419801, 22.229298], [7.854841, 4.538879, 0.478503], [10.095322, 5.832651, 1.361887], [12.335704, 7.126481, 2.330112], [7.854716, 4.538952, 3.219251], [10.095235, 5.832702, 3.982324], [12.335986, 7.126318, 5.227451], [3.373528, 7.126167, 16.236951], [10.095204, 8.420034, 15.473301], [10.09529, 5.83267, 14.583852], [3.373292, 7.126303, 13.614098], [10.09542, 8.419909, 12.741907], [10.095564, 5.832512, 11.819066], [3.373525, 7.126169, 10.888735], [7.855029, 4.538771, 9.965894], [10.095797, 5.832377, 9.093703], [3.373799, 7.12601, 8.123949], [7.855245, 4.538646, 7.2345], [10.095561, 5.832514, 6.47085]]}, "relaxed_by_dft_angstrom": {"symbols": ["W", "W", "W", "W", "W", "W", "W", "W", "W", "W", "W", "W", "W", "W", "W", "W", "W", "W", "W", "W", "W", "W", "W", "W", "W", "W", "W", "W", "W", "W", "W", "W", "W", "W", "W", "W", "W", "W", "W", "W", "W", "W", "W", "W", "W", "W", "W", "W", "W", "W", "W", "W", "W", "W", "W", "W", "W", "W", "W", "W", "W", "W", "W", "W", "W", "W", "W", "W", "W", "W", "W", "W", "W", "W", "W", "W", "W", "W", "W", "W", "W", "W", "W", "W", "W", "W", "W", "W", "W", "W", "W", "W", "W", "W", "W", "W"], "cell": [[8.96272, 0.0, 0.0], [4.48136, 7.761943, 0.0], [-2.24068, 1.293657, 22.683283]], "positions": [[3.37345, 1.951583, 17.48807], [5.614173, 3.245215, 18.728719], [7.8549, 4.538845, 19.471028], [3.373553, 1.951524, 20.388191], [5.614162, 3.245222, 21.335154], [7.854886, 4.538853, 22.244527], [1.132843, 0.657884, 0.463274], [3.373567, 1.951516, 1.372647], [5.614177, 3.245213, 2.31961], [1.132829, 0.657892, 3.236773], [3.373556, 1.951522, 3.979082], [5.61428, 3.245154, 5.219731], [5.614155, 3.245226, 16.237531], [3.373458, 4.538893, 15.479676], [3.373469, 1.951572, 14.577424], [5.614112, 3.245251, 13.626086], [3.373487, 4.538876, 12.730171], [3.373558, 1.951521, 11.828872], [5.614171, 3.245217, 10.878929], [1.132883, 0.657861, 9.97763], [3.373617, 1.951486, 9.081715], [5.614261, 3.245165, 8.130377], [1.132911, 0.657844, 7.228125], [3.373575, 1.951511, 6.47027], [5.61413, 5.832555, 17.48807], [7.854853, 7.126187, 18.728719], [10.09558, 8.419817, 19.471028], [5.614233, 5.832495, 20.388191], [7.854842, 7.126193, 21.335154], [10.095566, 8.419825, 22.244527], [3.373523, 4.538855, 0.463274], [5.614247, 5.832487, 1.372647], [7.854857, 7.126185, 2.31961], [3.373509, 4.538863, 3.236773], [5.614236, 5.832494, 3.979082], [7.85496, 7.126125, 5.219731], [7.854835, 7.126198, 16.237531], [5.614138, 8.419864, 15.479676], [5.614149, 5.832544, 14.577424], [7.854792, 7.126222, 13.626086], [5.614167, 8.419848, 12.730171], [5.614238, 5.832492, 11.828872], [7.854851, 7.126188, 10.878929], [3.373563, 4.538832, 9.97763], [5.614297, 5.832458, 9.081715], [7.854941, 7.126136, 8.130377], [3.373591, 4.538816, 7.228125], [5.614255, 5.832483, 6.47027], [-1.10791, 1.951583, 17.48807], [1.132813, 3.245215, 18.728719], [3.37354, 4.538845, 19.471028], [-1.107807, 1.951524, 20.388191], [1.132802, 3.245222, 21.335154], [3.373526, 4.538853, 22.244527], [5.614203, 0.657884, 0.463274], [7.854927, 1.951516, 1.372647], [10.095537, 3.245213, 2.31961], [5.614189, 0.657892, 3.236773], [7.854916, 1.951522, 3.979082], [10.09564, 3.245154, 5.219731], [1.132795, 3.245226, 16.237531], [7.854818, 4.538893, 15.479676], [7.854829, 1.951572, 14.577424], [1.132752, 3.245251, 13.626086], [7.854847, 4.538876, 12.730171], [7.854918, 1.951521, 11.828872], [1.132811, 3.245217, 10.878929], [5.614243, 0.657861, 9.97763], [7.854977, 1.951486, 9.081715], [1.132901, 3.245165, 8.130377], [5.614271, 0.657844, 7.228125], [7.854935, 1.951511, 6.47027], [1.13277, 5.832555, 17.48807], [3.373493, 7.126187, 18.728719], [5.61422, 8.419817, 19.471028], [1.132873, 5.832495, 20.388191], [3.373482, 7.126193, 21.335154], [5.614206, 8.419825, 22.244527], [7.854883, 4.538855, 0.463274], [10.095607, 5.832487, 1.372647], [12.336217, 7.126185, 2.31961], [7.854869, 4.538863, 3.236773], [10.095596, 5.832494, 3.979082], [12.33632, 7.126125, 5.219731], [3.373475, 7.126198, 16.237531], [10.095498, 8.419864, 15.479676], [10.095509, 5.832544, 14.577424], [3.373432, 7.126222, 13.626086], [10.095527, 8.419848, 12.730171], [10.095598, 5.832492, 11.828872], [3.373491, 7.126188, 10.878929], [7.854923, 4.538832, 9.97763], [10.095657, 5.832458, 9.081715], [3.373581, 7.126136, 8.130377], [7.854951, 4.538816, 7.228125], [10.095615, 5.832483, 6.47027]]}}, {"cell": "Σ3(111) tilt boundary with one Re", "site": "in place of one W, 0.0 Å from site 1, with like sites only 2.49 Å apart, 11 neighbours at 2.48–3.04 Å and the next at 4.17", "energy_from_the_grain_eV": -0.683, "k_mesh": [5, 5, 2], "energy_eV": -998602.1135019434, "stress_GPa": [[3.4984, 0.0038, -0.0019], [0.0038, 3.5028, 0.0011], [-0.0019, 0.0011, 0.961]], "total_site_moment_bohr_magnetons": 0.0, "start_made_by": "relaxation in the learned potential PET-OMat", "start_angstrom": {"symbols": ["W", "W", "W", "W", "W", "W", "W", "W", "W", "W", "W", "W", "W", "W", "W", "W", "W", "W", "W", "W", "W", "W", "W", "W", "W", "W", "W", "W", "W", "W", "W", "W", "W", "W", "W", "W", "W", "W", "W", "W", "W", "W", "W", "W", "W", "W", "W", "Re", "W", "W", "W", "W", "W", "W", "W", "W", "W", "W", "W", "W", "W", "W", "W", "W", "W", "W", "W", "W", "W", "W", "W", "W", "W", "W", "W", "W", "W", "W", "W", "W", "W", "W", "W", "W", "W", "W", "W", "W", "W", "W", "W", "W", "W", "W", "W", "W"], "cell": [[8.96272, 0.0, 0.0], [4.48136, 7.761943, 0.0], [-2.24068, 1.293657, 22.683283]], "positions": [[3.374953, 1.955156, 17.492136], [5.616243, 3.248512, 18.734061], [7.856666, 4.542267, 19.476594], [3.375615, 1.954776, 20.394531], [5.615877, 3.248447, 21.34086], [7.85683, 4.542172, 22.250351], [1.134869, 0.660101, 0.470222], [3.375299, 1.954957, 1.377448], [5.616238, 3.253025, 2.330533], [1.134647, 0.65787, 3.241923], [3.376817, 1.95408, 3.981732], [5.615867, 3.252557, 5.225179], [5.613782, 3.249649, 16.241881], [3.372979, 4.543547, 15.483373], [3.37337, 1.95607, 14.580315], [5.614175, 3.248646, 13.629033], [3.373625, 4.543189, 12.732589], [3.37343, 1.956037, 11.829059], [5.614454, 3.248084, 10.87953], [1.133121, 0.659921, 9.977082], [3.37066, 1.957634, 9.078642], [5.61426, 3.25397, 8.13151], [1.132676, 0.650786, 7.218859], [3.374399, 1.955477, 6.472569], [5.615515, 5.836197, 17.493141], [7.856878, 7.129408, 18.734061], [10.097687, 8.423041, 19.477389], [5.615963, 5.835938, 20.395489], [7.856753, 7.129758, 21.34086], [10.097892, 8.422924, 22.251379], [3.376462, 4.542655, 0.470222], [5.616041, 5.835893, 1.390102], [7.852968, 7.127156, 2.330533], [3.378284, 4.543962, 3.241923], [5.616337, 5.835723, 4.037785], [7.853188, 7.127711, 5.225179], [7.854664, 7.130971, 16.241881], [5.613714, 8.424615, 15.483373], [5.614083, 5.837023, 14.582257], [7.85573, 7.131133, 13.629033], [5.614348, 8.424234, 12.732589], [5.614434, 5.836821, 11.837171], [7.856355, 7.131172, 10.87953], [3.375744, 4.544257, 9.977082], [5.61426, 5.836921, 9.101466], [7.851162, 7.128397, 8.13151], [3.383431, 4.54921, 7.218859], [5.613919, 5.837118, 6.517823], [-1.106481, 1.955085, 17.492405], [1.134861, 3.248474, 18.733925], [3.375267, 4.542668, 19.477238], [-1.105726, 1.954392, 20.395395], [1.134723, 3.248554, 21.340918], [3.375593, 4.542397, 22.251281], [5.61635, 0.661086, 0.470689], [7.856862, 1.955012, 1.377566], [10.097586, 3.248471, 2.325606], [5.615953, 0.661315, 3.239204], [7.855836, 1.954029, 3.98179], [10.097002, 3.248809, 5.222726], [1.132491, 3.249843, 16.241923], [7.854643, 4.543435, 15.48329], [7.854944, 1.955994, 14.580397], [1.132829, 3.249649, 13.628576], [7.855125, 4.543157, 12.732607], [7.855597, 1.955959, 11.829063], [1.133076, 3.249505, 10.87966], [5.614431, 0.662194, 9.97641], [7.858332, 1.957685, 9.078597], [1.133187, 3.249442, 8.131472], [5.613924, 0.662485, 7.23034], [7.853569, 1.955463, 6.47271], [1.134298, 5.836228, 17.492405], [3.375632, 7.129393, 18.734961], [5.615619, 8.423071, 19.477238], [1.135276, 5.835921, 20.395395], [3.375317, 7.129575, 21.345312], [5.616016, 8.422925, 22.251281], [7.855842, 4.542743, 0.470254], [10.097393, 5.835725, 1.377566], [12.342398, 7.127058, 2.330766], [7.853741, 4.543956, 3.242035], [10.097731, 5.837105, 3.98179], [12.341349, 7.127663, 5.225294], [3.37295, 7.130942, 16.242695], [10.095278, 8.424433, 15.482866], [10.095583, 5.836896, 14.580397], [3.372631, 7.131126, 13.629287], [10.095732, 8.424171, 12.731442], [10.095941, 5.836348, 11.829063], [3.372588, 7.131151, 10.879572], [7.853168, 4.544287, 9.977097], [10.095812, 5.833115, 9.078597], [3.377308, 7.128426, 8.131598], [7.844698, 4.549177, 7.219193], [10.095356, 5.838352, 6.47271]]}, "relaxed_by_dft_angstrom": {"symbols": ["W", "W", "W", "W", "W", "W", "W", "W", "W", "W", "W", "W", "W", "W", "W", "W", "W", "W", "W", "W", "W", "W", "W", "W", "W", "W", "W", "W", "W", "W", "W", "W", "W", "W", "W", "W", "W", "W", "W", "W", "W", "W", "W", "W", "W", "W", "W", "Re", "W", "W", "W", "W", "W", "W", "W", "W", "W", "W", "W", "W", "W", "W", "W", "W", "W", "W", "W", "W", "W", "W", "W", "W", "W", "W", "W", "W", "W", "W", "W", "W", "W", "W", "W", "W", "W", "W", "W", "W", "W", "W", "W", "W", "W", "W", "W", "W"], "cell": [[8.96272, 0.0, 0.0], [4.48136, 7.761943, 0.0], [-2.24068, 1.293657, 22.683283]], "positions": [[3.374494, 1.955422, 17.492502], [5.615837, 3.248766, 18.734448], [7.85675, 4.542219, 19.477492], [3.375495, 1.954844, 20.394449], [5.616118, 3.248683, 21.342573], [7.856832, 4.542171, 22.252391], [1.134723, 0.659673, 0.473039], [3.375746, 1.954699, 1.381148], [5.616047, 3.254155, 2.332303], [1.134566, 0.657282, 3.245392], [3.376899, 1.954033, 3.986038], [5.615129, 3.253255, 5.218966], [5.614419, 3.248883, 16.241983], [3.373827, 4.543277, 15.483931], [3.373233, 1.95615, 14.579822], [5.614329, 3.24881, 13.628507], [3.373731, 4.54321, 12.732178], [3.373405, 1.956051, 11.828043], [5.614335, 3.247267, 10.87784], [1.133062, 0.659396, 9.975427], [3.369189, 1.958484, 9.076934], [5.614503, 3.254051, 8.127117], [1.133264, 0.649537, 7.210973], [3.373985, 1.955715, 6.473543], [5.614794, 5.836612, 17.49362], [7.856456, 7.129632, 18.734448], [10.097408, 8.423203, 19.479108], [5.616105, 5.835856, 20.395999], [7.856669, 7.129431, 21.342573], [10.097826, 8.422961, 22.252847], [3.37676, 4.542995, 0.473039], [5.616064, 5.835879, 1.389922], [7.851895, 7.126756, 2.332303], [3.378752, 4.544326, 3.245392], [5.615829, 5.836015, 4.041188], [7.852215, 7.128002, 5.218966], [7.855646, 7.130802, 16.241983], [5.614372, 8.424014, 15.483931], [5.614249, 5.836927, 14.581253], [7.855664, 7.130917, 13.628507], [5.614382, 8.424131, 12.732178], [5.614365, 5.83686, 11.834116], [7.857004, 7.131683, 10.87784], [3.376169, 4.544571, 9.975427], [5.614502, 5.836782, 9.099428], [7.851212, 7.128146, 8.127117], [3.384808, 4.549326, 7.210973], [5.614663, 5.836688, 6.523465], [-1.107156, 1.955191, 17.492516], [1.134834, 3.24849, 18.734458], [3.375295, 4.542239, 19.479415], [-1.105928, 1.954788, 20.395631], [1.134569, 3.248643, 21.342585], [3.375344, 4.542612, 22.25303], [5.616076, 0.661244, 0.473308], [7.856399, 1.954719, 1.38114], [10.097407, 3.248575, 2.325971], [5.616023, 0.661274, 3.242681], [7.855095, 1.954045, 3.986039], [10.096507, 3.249094, 5.226492], [1.132943, 3.249582, 16.24215], [7.854922, 4.543274, 15.483889], [7.855354, 1.956064, 14.579451], [1.132911, 3.2496, 13.628691], [7.85494, 4.543264, 12.732185], [7.855326, 1.956069, 11.827976], [1.132964, 3.24957, 10.879889], [5.614441, 0.662188, 9.972409], [7.859878, 1.958455, 9.07696], [1.133122, 3.249478, 8.134471], [5.614627, 0.66208, 7.222167], [7.855139, 1.955713, 6.47357], [1.133869, 5.83676, 17.492516], [3.375571, 7.129428, 18.734826], [5.616005, 8.423262, 19.479415], [1.134832, 5.835897, 20.395631], [3.375383, 7.129537, 21.346135], [5.615707, 8.423034, 22.25303], [7.855392, 4.543003, 0.473123], [10.097415, 5.836273, 1.38114], [12.34287, 7.126785, 2.332164], [7.853127, 4.544311, 3.245581], [10.097347, 5.837739, 3.986039], [12.340729, 7.128021, 5.218927], [3.373082, 7.130866, 16.242315], [10.09571, 8.424183, 15.482941], [10.095728, 5.836506, 14.579451], [3.372926, 7.130956, 13.628373], [10.095644, 8.424221, 12.731962], [10.09571, 5.836527, 11.827976], [3.371666, 7.131683, 10.877904], [7.85269, 4.544563, 9.975442], [10.095919, 5.831392, 9.07696], [3.377804, 7.12814, 8.127076], [7.844486, 4.549299, 7.211011], [10.095925, 5.836867, 6.47357]]}}, {"cell": "Σ3(111) tilt boundary with one Re", "site": "in place of one W, 0.0 Å from site 2, 13 neighbours at 2.68–3.29 Å and the next at 4.02", "energy_from_the_grain_eV": -0.285, "k_mesh": [5, 5, 2], "energy_eV": -998601.7165039646, "stress_GPa": [[3.3669, 0.0044, -0.0015], [0.0044, 3.372, 0.0009], [-0.0015, 0.0009, 0.9365]], "total_site_moment_bohr_magnetons": 0.0, "start_made_by": "relaxation in the learned potential PET-OMat", "start_angstrom": {"symbols": ["W", "W", "W", "W", "W", "W", "W", "W", "W", "W", "W", "W", "W", "W", "W", "W", "W", "W", "W", "W", "W", "W", "W", "W", "W", "W", "W", "W", "W", "W", "W", "W", "W", "W", "W", "W", "W", "W", "W", "W", "W", "W", "W", "W", "W", "W", "W", "W", "W", "W", "W", "W", "W", "W", "W", "W", "W", "W", "W", "W", "W", "W", "W", "W", "W", "W", "W", "W", "W", "W", "Re", "W", "W", "W", "W", "W", "W", "W", "W", "W", "W", "W", "W", "W", "W", "W", "W", "W", "W", "W", "W", "W", "W", "W", "W", "W"], "cell": [[8.96272, 0.0, 0.0], [4.48136, 7.761943, 0.0], [-2.24068, 1.293657, 22.683283]], "positions": [[3.374821, 1.955232, 17.491848], [5.61558, 3.248754, 18.733592], [7.856043, 4.542626, 19.475658], [3.374995, 1.955134, 20.394072], [5.615363, 3.248966, 21.340382], [7.856251, 4.542506, 22.249487], [1.134198, 0.660878, 0.468952], [3.374744, 1.955278, 1.378514], [5.615594, 3.247739, 2.32842], [1.13401, 0.659476, 3.242405], [3.36824, 1.959032, 3.987067], [5.615863, 3.239653, 5.227789], [5.614207, 3.250027, 16.24182], [3.373571, 4.543237, 15.482788], [3.373168, 1.956187, 14.582141], [5.614698, 3.24998, 13.629173], [3.374131, 4.542819, 12.73212], [3.375939, 1.954588, 11.829945], [5.615072, 3.247802, 10.880688], [1.133769, 0.662423, 9.976756], [3.372431, 1.956612, 9.08759], [5.61483, 3.255472, 8.135947], [1.133146, 0.667066, 7.226002], [3.398619, 1.941493, 6.478548], [5.615428, 5.836247, 17.491724], [7.856337, 7.129861, 18.733592], [10.096704, 8.423609, 19.476062], [5.615635, 5.836127, 20.393958], [7.856047, 7.129943, 21.340382], [10.096716, 8.423603, 22.249966], [3.375454, 4.542847, 0.468952], [5.615427, 5.836248, 1.378502], [7.857224, 7.130357, 2.32842], [3.376574, 4.54371, 3.242405], [5.615645, 5.836122, 3.987137], [7.864362, 7.134167, 5.227789], [7.854549, 7.130414, 16.24182], [5.614279, 8.424256, 15.482788], [5.614711, 5.836661, 14.58098], [7.854837, 7.130012, 13.629173], [5.614921, 8.423981, 12.73212], [5.615137, 5.836414, 11.829938], [7.856909, 7.130777, 10.880688], [3.373901, 4.542446, 9.976756], [5.615046, 5.836467, 9.084459], [7.850147, 7.127152, 8.135947], [3.369567, 4.540663, 7.226002], [5.614394, 5.836844, 6.478075], [-1.106542, 1.955219, 17.491854], [1.134311, 3.248791, 18.733541], [3.37471, 4.542577, 19.475953], [-1.106268, 1.955097, 20.394055], [1.133974, 3.248987, 21.340458], [3.374914, 4.542278, 22.249921], [5.615569, 0.661537, 0.469351], [7.856124, 1.955327, 1.378499], [10.097008, 3.248805, 2.323618], [5.61534, 0.661669, 3.245042], [7.86322, 1.959009, 3.987138], [10.097066, 3.248772, 5.221578], [1.132852, 3.249635, 16.241767], [7.855009, 4.543224, 15.482738], [7.856134, 1.956101, 14.582154], [1.133325, 3.249362, 13.627333], [7.855803, 4.542766, 12.732077], [7.854217, 1.954521, 11.829856], [1.133667, 3.249164, 10.87992], [5.61509, 0.661813, 9.97651], [7.857348, 1.956554, 9.087398], [1.133524, 3.249247, 8.121361], [5.614959, 0.661887, 7.284144], [7.830524, 1.941596, 6.478377], [1.134151, 5.836214, 17.491854], [3.374863, 7.129838, 18.733733], [5.615419, 8.423599, 19.475953], [1.134395, 5.836038, 20.394055], [3.374616, 7.129979, 21.34055], [5.615779, 8.423573, 22.249921], [7.85569, 4.542831, 0.468894], [10.096751, 5.836207, 1.378499], [12.336595, 7.130408, 2.328447], [7.854177, 4.543704, 3.242345], [10.09711, 5.828221, 3.987138], [12.329887, 7.134281, 5.228194], [3.373716, 7.1305, 16.24187], [10.09557, 8.424265, 15.482602], [10.096086, 5.835811, 14.582154], [3.374547, 7.13002, 13.629186], [10.096228, 8.423885, 12.738969], [10.096497, 5.838261, 11.829856], [3.37333, 7.130722, 10.880715], [7.856358, 4.542445, 9.976665], [10.0963, 5.834533, 9.087398], [3.379754, 7.127014, 8.136039], [7.859512, 4.540624, 7.225856], [10.095843, 5.865243, 6.478377]]}, "relaxed_by_dft_angstrom": {"symbols": ["W", "W", "W", "W", "W", "W", "W", "W", "W", "W", "W", "W", "W", "W", "W", "W", "W", "W", "W", "W", "W", "W", "W", "W", "W", "W", "W", "W", "W", "W", "W", "W", "W", "W", "W", "W", "W", "W", "W", "W", "W", "W", "W", "W", "W", "W", "W", "W", "W", "W", "W", "W", "W", "W", "W", "W", "W", "W", "W", "W", "W", "W", "W", "W", "W", "W", "W", "W", "W", "W", "Re", "W", "W", "W", "W", "W", "W", "W", "W", "W", "W", "W", "W", "W", "W", "W", "W", "W", "W", "W", "W", "W", "W", "W", "W", "W"], "cell": [[8.96272, 0.0, 0.0], [4.48136, 7.761943, 0.0], [-2.24068, 1.293657, 22.683283]], "positions": [[3.374604, 1.955358, 17.491327], [5.615254, 3.248129, 18.732575], [7.856144, 4.542569, 19.475563], [3.374708, 1.955298, 20.393566], [5.615451, 3.248728, 21.341545], [7.856185, 4.542545, 22.25015], [1.13414, 0.660272, 0.470626], [3.375543, 1.954816, 1.380818], [5.61553, 3.247209, 2.331332], [1.13421, 0.659651, 3.243457], [3.364209, 1.96136, 3.991324], [5.615039, 3.235073, 5.230951], [5.61477, 3.250415, 16.240808], [3.373829, 4.542786, 15.482116], [3.37287, 1.956359, 14.583223], [5.614729, 3.250764, 13.628332], [3.373473, 4.542606, 12.732333], [3.377108, 1.953912, 11.827978], [5.614767, 3.247382, 10.879854], [1.133493, 0.663123, 9.974962], [3.373124, 1.956213, 9.086906], [5.614909, 3.256964, 8.133135], [1.133609, 0.666059, 7.223863], [3.400783, 1.940244, 6.482559], [5.614805, 5.836606, 17.49144], [7.856717, 7.130456, 18.732575], [10.096745, 8.423586, 19.477103], [5.615714, 5.836081, 20.392898], [7.856296, 7.129985, 21.341545], [10.096357, 8.42381, 22.251315], [3.37595, 4.5432, 0.470626], [5.61557, 5.836165, 1.376893], [7.857651, 7.130677, 2.331332], [3.376523, 4.54345, 3.243457], [5.61554, 5.836182, 3.985072], [7.867916, 7.137171, 5.230951], [7.854495, 7.129732, 16.240808], [5.614798, 8.424259, 15.482116], [5.614773, 5.836625, 14.579998], [7.854172, 7.129593, 13.628332], [5.614776, 8.424657, 12.732333], [5.614814, 5.836601, 11.829489], [7.857121, 7.131251, 10.879854], [3.373157, 4.542335, 9.974962], [5.614936, 5.836531, 9.083246], [7.848893, 7.126337, 8.133135], [3.370672, 4.540767, 7.223863], [5.614962, 5.836515, 6.473058], [-1.107369, 1.955137, 17.49188], [1.13445, 3.248712, 18.732994], [3.374933, 4.542386, 19.4772], [-1.106173, 1.955398, 20.392924], [1.134236, 3.248835, 21.342409], [3.374954, 4.54188, 22.251362], [5.615649, 0.661491, 0.474363], [7.855604, 1.954813, 1.380997], [10.096888, 3.248875, 2.321368], [5.615438, 0.661612, 3.25945], [7.866806, 1.961414, 3.99136], [10.096518, 3.249088, 5.212524], [1.133433, 3.249299, 16.242069], [7.855725, 4.542811, 15.482063], [7.856637, 1.956416, 14.583302], [1.133348, 3.249348, 13.626521], [7.856062, 4.542616, 12.732371], [7.852496, 1.953929, 11.82801], [1.133437, 3.249297, 10.877394], [5.614853, 0.66195, 9.967304], [7.856795, 1.956216, 9.086916], [1.133559, 3.249226, 8.116832], [5.614996, 0.661867, 7.27717], [7.829048, 1.940208, 6.482594], [1.133809, 5.836971, 17.49188], [3.374372, 7.130121, 18.732172], [5.615697, 8.423502, 19.4772], [1.134181, 5.835805, 20.392924], [3.374762, 7.129896, 21.340578], [5.616145, 8.423737, 22.251362], [7.855199, 4.543115, 0.47046], [10.096936, 5.836914, 1.380997], [12.336138, 7.130672, 2.331492], [7.854469, 4.543536, 3.243619], [10.09682, 5.823912, 3.99136], [12.324984, 7.137111, 5.230813], [3.375059, 7.129724, 16.240379], [10.096116, 8.423949, 15.479175], [10.096064, 5.835218, 14.583302], [3.375261, 7.129608, 13.628272], [10.096139, 8.423936, 12.740855], [10.096148, 5.840047, 11.82801], [3.37243, 7.131242, 10.879831], [7.856541, 4.542339, 9.974967], [10.096317, 5.835182, 9.086916], [3.380912, 7.126345, 8.133112], [7.859321, 4.540734, 7.223903], [10.096307, 5.867214, 6.482594]]}}, {"cell": "Σ3(111) tilt boundary with one Re", "site": "in place of one W, 0.0 Å from site 4, 14 neighbours at 2.74–3.17 Å and the next at 4.47", "energy_from_the_grain_eV": -0.138, "k_mesh": [5, 5, 2], "energy_eV": -998601.5694999583, "stress_GPa": [[3.4776, 0.0042, -0.0009], [0.0042, 3.4824, 0.0005], [-0.0009, 0.0005, 0.8419]], "total_site_moment_bohr_magnetons": 0.0, "start_made_by": "relaxation in the learned potential PET-OMat", "start_angstrom": {"symbols": ["W", "W", "W", "W", "W", "W", "W", "W", "W", "W", "W", "W", "W", "W", "W", "W", "W", "W", "W", "W", "W", "W", "W", "W", "W", "W", "W", "W", "W", "W", "W", "W", "W", "W", "W", "W", "W", "W", "W", "W", "W", "W", "W", "W", "W", "W", "W", "W", "W", "W", "W", "W", "W", "W", "W", "W", "W", "W", "W", "W", "W", "W", "W", "W", "W", "W", "W", "W", "W", "W", "W", "W", "W", "W", "W", "W", "W", "W", "W", "W", "Re", "W", "W", "W", "W", "W", "W", "W", "W", "W", "W", "W", "W", "W", "W", "W"], "cell": [[8.96272, 0.0, 0.0], [4.48136, 7.761943, 0.0], [-2.24068, 1.293657, 22.683283]], "positions": [[3.374297, 1.955535, 17.493161], [5.61571, 3.249198, 18.736158], [7.856541, 4.542339, 19.479207], [3.375859, 1.954635, 20.397381], [5.615464, 3.246475, 21.343141], [7.855782, 4.542777, 22.252812], [1.132013, 0.66012, 0.471812], [3.374945, 1.955162, 1.383513], [5.616384, 3.249079, 2.32688], [1.13155, 0.66003, 3.23732], [3.375075, 1.955086, 3.993221], [5.614159, 3.247857, 5.218979], [5.614194, 3.249562, 16.244047], [3.373619, 4.543305, 15.48521], [3.373861, 1.955787, 14.583095], [5.614791, 3.249468, 13.63116], [3.374212, 4.543097, 12.734747], [3.374294, 1.955538, 11.83407], [5.615163, 3.249272, 10.883045], [1.133512, 0.661792, 9.981493], [3.37412, 1.955637, 9.08813], [5.615428, 3.249734, 8.133792], [1.131274, 0.661304, 7.232076], [3.373631, 1.955921, 6.48261], [5.615495, 5.836208, 17.493822], [7.856019, 7.129527, 18.736158], [10.096841, 8.42353, 19.474701], [5.615755, 5.836058, 20.396584], [7.858254, 7.131101, 21.343141], [10.097089, 8.423387, 22.250759], [3.375018, 4.545118, 0.471812], [5.614289, 5.836905, 1.377123], [7.856459, 7.129003, 2.32688], [3.374865, 4.545564, 3.23732], [5.607242, 5.840973, 3.977829], [7.856405, 7.131541, 5.218979], [7.854946, 7.130658, 16.244047], [5.614244, 8.424182, 15.48521], [5.614723, 5.836654, 14.583088], [7.855326, 7.130188, 13.63116], [5.614721, 8.423772, 12.734747], [5.615027, 5.836478, 11.832701], [7.855682, 7.129964, 10.883045], [3.37432, 4.542984, 9.981493], [5.615055, 5.836462, 9.08426], [7.855415, 7.129504, 8.133792], [3.373622, 4.545166, 7.232076], [5.614221, 5.836944, 6.469797], [-1.105926, 1.955547, 17.493165], [1.134388, 3.248747, 18.736905], [3.374412, 4.542299, 19.479189], [-1.10686, 1.954605, 20.397395], [1.134105, 3.248912, 21.344954], [3.375747, 4.542773, 22.252878], [5.617894, 0.660194, 0.471661], [7.856262, 1.953648, 1.37692], [10.096522, 3.249085, 2.327078], [5.617926, 0.660176, 3.237544], [7.856413, 1.945101, 3.977875], [10.098748, 3.247801, 5.219268], [1.132818, 3.249654, 16.244455], [7.854922, 4.543274, 15.485144], [7.855367, 1.95574, 14.582982], [1.133148, 3.249465, 13.631325], [7.855616, 4.542874, 12.734374], [7.855745, 1.95544, 11.832703], [1.133426, 3.249303, 10.883125], [5.615108, 0.661803, 9.981468], [7.855469, 1.955838, 9.08431], [1.132626, 3.249766, 8.133909], [5.616162, 0.661193, 7.232143], [7.855038, 1.95592, 6.469917], [1.134175, 5.835517, 17.493165], [3.375397, 7.129529, 18.736241], [5.615511, 8.423997, 19.479189], [1.134526, 5.836797, 20.397395], [3.372641, 7.13112, 21.34328], [5.615768, 8.422603, 22.252878], [7.85643, 4.542404, 0.468041], [10.098275, 5.836927, 1.37692], [12.337471, 7.129903, 2.316878], [7.856226, 4.542521, 3.242292], [10.105752, 5.84107, 3.977875], [12.337822, 7.129699, 5.207572], [3.373265, 7.130761, 16.244101], [10.09555, 8.424276, 15.484966], [10.096014, 5.836656, 14.582982], [3.373964, 7.130357, 13.631335], [10.096351, 8.423814, 12.734736], [10.096465, 5.836479, 11.832703], [3.374303, 7.130161, 10.882907], [7.855623, 4.54287, 9.980873], [10.09598, 5.836518, 9.08431], [3.374076, 7.130292, 8.134867], [7.855034, 4.543209, 7.229529], [10.095695, 5.836851, 6.469917]]}, "relaxed_by_dft_angstrom": {"symbols": ["W", "W", "W", "W", "W", "W", "W", "W", "W", "W", "W", "W", "W", "W", "W", "W", "W", "W", "W", "W", "W", "W", "W", "W", "W", "W", "W", "W", "W", "W", "W", "W", "W", "W", "W", "W", "W", "W", "W", "W", "W", "W", "W", "W", "W", "W", "W", "W", "W", "W", "W", "W", "W", "W", "W", "W", "W", "W", "W", "W", "W", "W", "W", "W", "W", "W", "W", "W", "W", "W", "W", "W", "W", "W", "W", "W", "W", "W", "W", "W", "Re", "W", "W", "W", "W", "W", "W", "W", "W", "W", "W", "W", "W", "W", "W", "W"], "cell": [[8.96272, 0.0, 0.0], [4.48136, 7.761943, 0.0], [-2.24068, 1.293657, 22.683283]], "positions": [[3.373541, 1.955972, 17.493081], [5.615697, 3.249973, 18.735658], [7.856507, 4.542359, 19.479142], [3.37634, 1.954356, 20.397957], [5.615656, 3.245682, 21.343858], [7.855077, 4.543185, 22.255132], [1.133207, 0.660828, 0.47472], [3.374961, 1.955152, 1.384078], [5.615154, 3.248531, 2.32733], [1.129465, 0.658804, 3.241887], [3.374931, 1.95517, 3.993236], [5.61504, 3.249047, 5.217978], [5.614561, 3.248843, 16.244278], [3.374111, 4.543231, 15.484674], [3.373958, 1.955731, 14.582241], [5.614753, 3.249473, 13.630876], [3.374058, 4.543046, 12.734733], [3.374083, 1.955659, 11.832759], [5.614836, 3.249426, 10.882244], [1.133056, 0.66182, 9.979923], [3.37416, 1.955615, 9.08705], [5.615226, 3.249532, 8.132058], [1.132146, 0.66109, 7.228078], [3.374163, 1.955613, 6.482725], [5.614935, 5.836531, 17.492514], [7.855341, 7.12915, 18.735658], [10.096953, 8.423466, 19.472011], [5.615682, 5.8361, 20.394624], [7.859037, 7.131331, 21.343858], [10.097019, 8.423427, 22.258145], [3.375002, 4.543731, 0.47472], [5.610458, 5.839116, 1.380537], [7.856319, 7.130342, 2.32733], [3.374884, 4.547983, 3.241887], [5.607139, 5.841032, 3.978302], [7.855815, 7.130183, 5.217978], [7.855752, 7.1307, 16.244278], [5.614554, 8.423791, 15.484674], [5.614729, 5.836651, 14.582462], [7.855303, 7.130218, 13.630876], [5.614688, 8.423931, 12.734733], [5.614912, 5.836545, 11.831789], [7.855384, 7.13017, 10.882244], [3.374068, 4.543365, 9.979923], [5.614892, 5.836556, 9.083828], [7.855488, 7.129779, 8.132058], [3.374244, 4.544518, 7.228078], [5.6155, 5.836205, 6.468482], [-1.106255, 1.95588, 17.493334], [1.134188, 3.248863, 18.735923], [3.374755, 4.542336, 19.479107], [-1.107627, 1.954331, 20.398003], [1.134265, 3.248819, 21.346343], [3.376235, 4.543187, 22.255108], [5.616797, 0.660828, 0.474682], [7.856334, 1.949122, 1.380551], [10.09748, 3.248533, 2.32732], [5.620379, 0.65876, 3.241896], [7.856275, 1.945405, 3.978292], [10.096488, 3.249106, 5.217964], [1.133498, 3.249262, 16.243897], [7.855283, 4.543066, 15.485359], [7.855398, 1.955796, 14.582116], [1.133174, 3.249449, 13.630837], [7.855316, 4.543047, 12.734592], [7.855353, 1.955889, 11.831803], [1.133184, 3.249443, 10.882139], [5.615128, 0.661791, 9.979898], [7.855573, 1.955637, 9.083765], [1.133057, 3.249516, 8.132017], [5.616351, 0.661086, 7.22812], [7.855521, 1.956361, 6.468483], [1.133723, 5.835636, 17.493334], [3.375898, 7.12924, 18.73555], [5.615651, 8.423682, 19.479107], [1.134378, 5.837598, 20.398003], [3.372222, 7.131362, 21.343859], [5.615655, 8.421974, 22.255108], [7.856349, 4.542451, 0.469138], [10.10223, 5.839128, 1.380551], [12.337717, 7.129761, 2.311348], [7.856266, 4.542499, 3.241858], [10.105419, 5.841037, 3.978292], [12.337066, 7.130136, 5.218609], [3.37369, 7.130515, 16.244098], [10.096211, 8.423894, 15.484213], [10.095982, 5.836601, 14.582116], [3.373986, 7.130344, 13.630254], [10.096052, 8.423986, 12.734712], [10.095879, 5.836594, 11.831803], [3.373991, 7.130341, 10.882003], [7.855474, 4.542955, 9.980277], [10.096207, 5.83653, 9.083765], [3.37416, 7.130244, 8.131421], [7.855607, 4.542879, 7.227088], [10.095555, 5.836212, 6.468483]]}}, {"cell": "clean Σ5(310) tilt boundary", "k_mesh": [4, 3, 2], "energy_eV": -1122879.6833611936, "stress_GPa": [[5.3505, -0.0, -0.0], [-0.0, 3.3657, -0.0], [-0.0, -0.0, 0.2856]], "total_site_moment_bohr_magnetons": 0.0, "start_made_by": "relaxation in the learned potential PET-OMat", "start_angstrom": {"symbols": ["W", "W", "W", "W", "W", "W", "W", "W", "W", "W", "W", "W", "W", "W", "W", "W", "W", "W", "W", "W", "W", "W", "W", "W", "W", "W", "W", "W", "W", "W", "W", "W", "W", "W", "W", "W", "W", "W", "W", "W", "W", "W", "W", "W", "W", "W", "W", "W", "W", "W", "W", "W", "W", "W", "W", "W", "W", "W", "W", "W", "W", "W", "W", "W", "W", "W", "W", "W", "W", "W", "W", "W", "W", "W", "W", "W", "W", "W", "W", "W", "W", "W", "W", "W", "W", "W", "W", "W", "W", "W", "W", "W", "W", "W", "W", "W", "W", "W", "W", "W", "W", "W", "W", "W", "W", "W", "W", "W"], "cell": [[9.5064, 0.0, 0.0], [0.0, 10.020625, -0.0], [0.0, 0.0, 18.675206]], "positions": [[2.373036, 4.049415, 14.532093], [3.667235, 2.016267, 15.774028], [3.725442, 5.015273, 16.673245], [2.123932, 3.023642, 17.701114], [0.545757, 0.999343, 0.038928], [3.714557, 4.023416, 1.012449], [2.123932, 1.999118, 2.02547], [2.141042, 5.017799, 3.053339], [3.667235, 3.006492, 3.952556], [1.078836, 2.016267, 13.290159], [2.605029, 0.00496, 12.390942], [2.622139, 3.023642, 11.363073], [1.031514, 0.999343, 10.350052], [8.953514, 9.033728, 9.376531], [2.622139, 1.999118, 8.363511], [1.020629, 0.007487, 7.335642], [1.078836, 3.006492, 6.436425], [2.373036, 0.973344, 5.19449], [3.957436, 9.059728, 14.532093], [5.251635, 7.02658, 15.774028], [5.309842, 0.00496, 16.673245], [3.708332, 8.033954, 17.701114], [2.130157, 6.009656, 0.038928], [5.298957, 9.033728, 1.012449], [3.708332, 7.00943, 2.02547], [3.725442, 0.007487, 3.053339], [5.251635, 8.016805, 3.952556], [2.663236, 7.02658, 13.290159], [4.189429, 5.015273, 12.390942], [4.206539, 8.033954, 11.363073], [2.615914, 6.009656, 10.350052], [1.031514, 4.023416, 9.376531], [4.206539, 7.00943, 8.363511], [2.605029, 5.017799, 7.335642], [2.663236, 8.016805, 6.436425], [3.957436, 5.983657, 5.19449], [5.541836, 4.049415, 14.532093], [6.836035, 2.016267, 15.774028], [6.894242, 5.015273, 16.673245], [5.292732, 3.023642, 17.701114], [3.714557, 0.999343, 0.038928], [6.883357, 4.023416, 1.012449], [5.292732, 1.999118, 2.02547], [5.309842, 5.017799, 3.053339], [6.836035, 3.006492, 3.952556], [4.247636, 2.016267, 13.290159], [5.773829, 0.00496, 12.390942], [5.790939, 3.023642, 11.363073], [4.200314, 0.999343, 10.350052], [2.615914, 9.033728, 9.376531], [5.790939, 1.999118, 8.363511], [4.189429, 0.007487, 7.335642], [4.247636, 3.006492, 6.436425], [5.541836, 0.973344, 5.19449], [7.126236, 9.059728, 14.532093], [8.420435, 7.02658, 15.774028], [8.478642, 0.00496, 16.673245], [6.877132, 8.033954, 17.701114], [5.298957, 6.009656, 0.038928], [8.467757, 9.033728, 1.012449], [6.877132, 7.00943, 2.02547], [6.894242, 0.007487, 3.053339], [8.420435, 8.016805, 3.952556], [5.832036, 7.02658, 13.290159], [7.358229, 5.015273, 12.390942], [7.375339, 8.033954, 11.363073], [5.784714, 6.009656, 10.350052], [4.200314, 4.023416, 9.376531], [7.375339, 7.00943, 8.363511], [5.773829, 5.017799, 7.335642], [5.832036, 8.016805, 6.436425], [7.126236, 5.983657, 5.19449], [8.710636, 4.049415, 14.532093], [0.498435, 2.016267, 15.774028], [0.556642, 5.015273, 16.673245], [8.461532, 3.023642, 17.701114], [6.883357, 0.999343, 0.038928], [0.545757, 4.023416, 1.012449], [8.461532, 1.999118, 2.02547], [8.478642, 5.017799, 3.053339], [0.498435, 3.006492, 3.952556], [7.416436, 2.016267, 13.290159], [8.942629, 0.00496, 12.390942], [8.959739, 3.023642, 11.363073], [7.369114, 0.999343, 10.350052], [5.784714, 9.033728, 9.376531], [8.959739, 1.999118, 8.363511], [7.358229, 0.007487, 7.335642], [7.416436, 3.006492, 6.436425], [8.710636, 0.973344, 5.19449], [0.788636, 9.059728, 14.532093], [2.082835, 7.02658, 15.774028], [2.141042, 0.00496, 16.673245], [0.539532, 8.033954, 17.701114], [8.467757, 6.009656, 0.038928], [2.130157, 9.033728, 1.012449], [0.539532, 7.00943, 2.02547], [0.556642, 0.007487, 3.053339], [2.082835, 8.016805, 3.952556], [9.000836, 7.02658, 13.290159], [1.020629, 5.015273, 12.390942], [1.037739, 8.033954, 11.363073], [8.953514, 6.009656, 10.350052], [7.369114, 4.023416, 9.376531], [1.037739, 7.00943, 8.363511], [8.942629, 5.017799, 7.335642], [9.000836, 8.016805, 6.436425], [0.788636, 5.983657, 5.19449]]}, "relaxed_by_dft_angstrom": {"symbols": ["W", "W", "W", "W", "W", "W", "W", "W", "W", "W", "W", "W", "W", "W", "W", "W", "W", "W", "W", "W", "W", "W", "W", "W", "W", "W", "W", "W", "W", "W", "W", "W", "W", "W", "W", "W", "W", "W", "W", "W", "W", "W", "W", "W", "W", "W", "W", "W", "W", "W", "W", "W", "W", "W", "W", "W", "W", "W", "W", "W", "W", "W", "W", "W", "W", "W", "W", "W", "W", "W", "W", "W", "W", "W", "W", "W", "W", "W", "W", "W", "W", "W", "W", "W", "W", "W", "W", "W", "W", "W", "W", "W", "W", "W", "W", "W", "W", "W", "W", "W", "W", "W", "W", "W", "W", "W", "W", "W"], "cell": [[9.5064, 0.0, 0.0], [0.0, 10.020625, 0.0], [0.0, 0.0, 18.675206]], "positions": [[2.373036, 4.037517, 14.532093], [3.594431, 2.003115, 15.765223], [3.662428, 5.007804, 16.67887], [2.076861, 3.022158, 17.704202], [0.490946, 1.002311, 0.036377], [3.659746, 4.020448, 1.015001], [2.076861, 2.000601, 2.022382], [2.078028, 5.025268, 3.047714], [3.594431, 3.019645, 3.961361], [1.15164, 2.003115, 13.298964], [2.668043, -0.002508, 12.385317], [2.66921, 3.022158, 11.359985], [1.086325, 1.002311, 10.352604], [9.008325, 9.030761, 9.37398], [2.66921, 2.000601, 8.366599], [1.083643, 0.014955, 7.341267], [1.15164, 3.019645, 6.42762], [2.373036, 0.985242, 5.19449], [3.957436, 9.047829, 14.532093], [5.178831, 7.013427, 15.765223], [5.246828, -0.002508, 16.67887], [3.661261, 8.032471, 17.704202], [2.075346, 6.012623, 0.036377], [5.244146, 9.030761, 1.015001], [3.661261, 7.010914, 2.022382], [3.662428, 0.014955, 3.047714], [5.178831, 8.029957, 3.961361], [2.73604, 7.013427, 13.298964], [4.252443, 5.007804, 12.385317], [4.25361, 8.032471, 11.359985], [2.670725, 6.012623, 10.352604], [1.086325, 4.020448, 9.37398], [4.25361, 7.010914, 8.366599], [2.668043, 5.025268, 7.341267], [2.73604, 8.029957, 6.42762], [3.957436, 5.995555, 5.19449], [5.541836, 4.037517, 14.532093], [6.763231, 2.003115, 15.765223], [6.831228, 5.007804, 16.67887], [5.245661, 3.022158, 17.704202], [3.659746, 1.002311, 0.036377], [6.828546, 4.020448, 1.015001], [5.245661, 2.000601, 2.022382], [5.246828, 5.025268, 3.047714], [6.763231, 3.019645, 3.961361], [4.32044, 2.003115, 13.298964], [5.836843, -0.002508, 12.385317], [5.83801, 3.022158, 11.359985], [4.255125, 1.002311, 10.352604], [2.670725, 9.030761, 9.37398], [5.83801, 2.000601, 8.366599], [4.252443, 0.014955, 7.341267], [4.32044, 3.019645, 6.42762], [5.541836, 0.985242, 5.19449], [7.126236, 9.047829, 14.532093], [8.347631, 7.013427, 15.765223], [8.415628, -0.002508, 16.67887], [6.830061, 8.032471, 17.704202], [5.244146, 6.012623, 0.036377], [8.412946, 9.030761, 1.015001], [6.830061, 7.010914, 2.022382], [6.831228, 0.014955, 3.047714], [8.347631, 8.029957, 3.961361], [5.90484, 7.013427, 13.298964], [7.421243, 5.007804, 12.385317], [7.42241, 8.032471, 11.359985], [5.839525, 6.012623, 10.352604], [4.255125, 4.020448, 9.37398], [7.42241, 7.010914, 8.366599], [5.836843, 5.025268, 7.341267], [5.90484, 8.029957, 6.42762], [7.126236, 5.995555, 5.19449], [8.710636, 4.037517, 14.532093], [0.425631, 2.003115, 15.765223], [0.493628, 5.007804, 16.67887], [8.414461, 3.022158, 17.704202], [6.828546, 1.002311, 0.036377], [0.490946, 4.020448, 1.015001], [8.414461, 2.000601, 2.022382], [8.415628, 5.025268, 3.047714], [0.425631, 3.019645, 3.961361], [7.48924, 2.003115, 13.298964], [9.005643, -0.002508, 12.385317], [9.00681, 3.022158, 11.359985], [7.423925, 1.002311, 10.352604], [5.839525, 9.030761, 9.37398], [9.00681, 2.000601, 8.366599], [7.421243, 0.014955, 7.341267], [7.48924, 3.019645, 6.42762], [8.710636, 0.985242, 5.19449], [0.788636, 9.047829, 14.532093], [2.010031, 7.013427, 15.765223], [2.078028, -0.002508, 16.67887], [0.492461, 8.032471, 17.704202], [8.412946, 6.012623, 0.036377], [2.075346, 9.030761, 1.015001], [0.492461, 7.010914, 2.022382], [0.493628, 0.014955, 3.047714], [2.010031, 8.029957, 3.961361], [9.07364, 7.013427, 13.298964], [1.083643, 5.007804, 12.385317], [1.08481, 8.032471, 11.359985], [9.008325, 6.012623, 10.352604], [7.423925, 4.020448, 9.37398], [1.08481, 7.010914, 8.366599], [9.005643, 5.025268, 7.341267], [9.07364, 8.029957, 6.42762], [0.788636, 5.995555, 5.19449]]}}, {"cell": "Σ5(310) tilt boundary with one Re", "site": "in place of one W, 0.0 Å from site 1, with like sites only 2.57 Å apart, 13 neighbours at 2.55–3.53 Å and the next at 4.09", "energy_from_the_grain_eV": -0.409, "k_mesh": [4, 3, 2], "energy_eV": -1123363.4941454898, "stress_GPa": [[5.5562, -0.0077, -0.1059], [-0.0077, 3.565, -0.0612], [-0.1059, -0.0612, 0.5322]], "total_site_moment_bohr_magnetons": 0.0, "start_made_by": "relaxation in the learned potential PET-OMat", "start_angstrom": {"symbols": ["W", "W", "W", "W", "W", "W", "W", "W", "W", "W", "W", "W", "W", "W", "W", "W", "W", "W", "W", "W", "W", "W", "W", "W", "W", "W", "W", "W", "W", "W", "W", "W", "W", "W", "W", "W", "W", "W", "W", "W", "W", "W", "W", "W", "W", "W", "W", "W", "W", "W", "W", "W", "W", "W", "W", "W", "W", "W", "W", "W", "W", "W", "W", "W", "W", "W", "W", "W", "W", "W", "W", "W", "W", "W", "W", "W", "W", "W", "W", "W", "W", "W", "W", "W", "W", "W", "W", "W", "W", "W", "W", "Re", "W", "W", "W", "W", "W", "W", "W", "W", "W", "W", "W", "W", "W", "W", "W", "W"], "cell": [[9.5064, 0.0, 0.0], [0.0, 10.020625, 0.0], [0.0, 0.0, 18.675206]], "positions": [[2.370763, 4.04299, 14.541009], [3.600069, 2.008165, 15.770378], [3.672871, 5.016236, 16.674823], [2.083407, 3.031092, 17.705155], [0.497255, 1.007247, 0.039961], [3.666701, 4.025873, 1.015179], [2.082012, 2.006313, 2.025456], [2.082239, 5.030953, 3.051216], [3.597846, 3.024683, 3.964354], [1.146833, 2.000706, 13.30464], [2.662126, -0.007932, 12.396255], [2.66461, 3.019973, 11.36576], [1.082461, 0.99832, 10.360315], [9.005416, 9.028448, 9.382851], [2.665341, 1.999341, 8.372837], [1.08175, 0.014146, 7.348157], [1.14873, 3.020176, 6.432802], [2.375355, 0.988295, 5.200431], [3.964309, 9.06408, 14.536815], [5.188063, 7.024804, 15.768451], [5.252458, 0.000994, 16.685148], [3.663925, 8.034342, 17.701771], [2.083589, 6.016467, 0.044168], [5.252193, 9.037615, 1.02348], [3.667635, 7.01722, 2.023787], [3.666128, 0.020453, 3.052289], [5.181921, 8.034005, 3.967123], [2.717303, 6.998417, 13.350804], [4.241761, 5.011551, 12.395246], [4.244098, 8.028692, 11.374856], [2.665728, 6.012577, 10.366337], [1.082004, 4.018549, 9.379398], [4.249098, 7.010663, 8.374473], [2.665281, 5.025264, 7.348735], [2.732995, 8.030203, 6.434216], [3.959439, 5.998194, 5.199474], [5.540707, 4.040801, 14.539859], [6.770108, 2.008268, 15.770164], [6.844555, 5.016113, 16.678073], [5.252668, 3.027653, 17.70743], [3.666535, 1.005506, 0.03943], [6.835457, 4.026763, 1.01635], [5.250732, 2.007147, 2.027246], [5.250845, 5.031121, 3.050759], [6.767026, 3.024615, 3.96461], [4.314092, 2.00405, 13.304066], [5.831594, -0.002412, 12.391993], [5.832639, 3.020908, 11.365532], [4.250275, 0.999692, 10.360064], [2.66667, 9.027804, 9.384044], [5.833965, 1.999669, 8.372727], [4.249885, 0.014055, 7.348211], [4.316965, 3.020167, 6.433625], [5.54395, 0.989032, 5.20117], [7.127455, 9.051561, 14.537803], [8.364537, 7.025574, 15.769929], [8.42332, 0.001557, 16.68265], [6.836755, 8.038507, 17.709321], [5.251186, 6.018507, 0.036978], [8.417659, 9.037643, 1.021698], [6.835907, 7.015581, 2.025797], [6.834458, 0.020313, 3.051001], [8.350824, 8.034794, 3.966471], [5.896385, 7.01226, 13.30333], [7.4133, 5.005972, 12.388563], [7.417295, 8.031957, 11.365196], [5.833232, 6.011778, 10.359292], [4.250496, 4.019615, 9.381025], [7.418307, 7.010536, 8.373095], [5.833767, 5.025178, 7.347082], [5.901679, 8.030455, 6.434738], [7.128619, 5.998686, 5.199802], [8.711313, 4.043716, 14.539493], [0.431269, 2.010438, 15.770875], [0.518685, 5.032443, 16.663785], [8.421615, 3.027797, 17.707593], [6.835534, 1.00956, 0.040132], [0.497431, 4.027233, 1.012525], [8.419495, 2.006906, 2.027217], [8.420162, 5.031348, 3.050249], [0.430012, 3.025305, 3.963547], [7.484372, 2.002345, 13.303308], [9.002749, -0.005521, 12.396021], [9.001958, 3.018775, 11.364844], [7.419457, 1.000077, 10.358148], [5.833816, 9.028925, 9.382463], [9.00349, 1.999303, 8.372698], [7.41901, 0.014239, 7.34712], [7.485857, 3.020375, 6.433588], [8.713704, 0.989641, 5.201227], [0.796097, 9.033274, 14.54697], [2.038432, 7.028848, 15.803757], [2.082619, -0.000555, 16.681357], [0.500332, 8.038634, 17.709638], [8.42307, 6.01834, 0.035537], [2.081664, 9.035418, 1.017113], [0.497894, 7.017122, 2.024642], [0.497481, 0.020514, 3.052086], [2.013984, 8.034389, 3.964856], [9.056821, 7.006901, 13.297626], [1.07511, 5.005219, 12.387326], [1.083724, 8.026501, 11.374156], [9.003294, 6.010299, 10.356976], [7.419134, 4.01914, 9.379335], [1.081455, 7.010158, 8.374187], [9.003099, 5.024933, 7.346259], [9.071015, 8.030588, 6.434636], [0.791165, 5.999285, 5.199445]]}, "relaxed_by_dft_angstrom": {"symbols": ["W", "W", "W", "W", "W", "W", "W", "W", "W", "W", "W", "W", "W", "W", "W", "W", "W", "W", "W", "W", "W", "W", "W", "W", "W", "W", "W", "W", "W", "W", "W", "W", "W", "W", "W", "W", "W", "W", "W", "W", "W", "W", "W", "W", "W", "W", "W", "W", "W", "W", "W", "W", "W", "W", "W", "W", "W", "W", "W", "W", "W", "W", "W", "W", "W", "W", "W", "W", "W", "W", "W", "W", "W", "W", "W", "W", "W", "W", "W", "W", "W", "W", "W", "W", "W", "W", "W", "W", "W", "W", "W", "Re", "W", "W", "W", "W", "W", "W", "W", "W", "W", "W", "W", "W", "W", "W", "W", "W"], "cell": [[9.5064, 0.0, 0.0], [0.0, 10.020625, 0.0], [0.0, 0.0, 18.675206]], "positions": [[2.365752, 4.050651, 14.543492], [3.595114, 2.008571, 15.76915], [3.67063, 5.013904, 16.679983], [2.076447, 3.029904, 17.704715], [0.492475, 1.007588, 0.039996], [3.661107, 4.025047, 1.016477], [2.076621, 2.005414, 2.025548], [2.079052, 5.030046, 3.049438], [3.593546, 3.023233, 3.965706], [1.153779, 2.004048, 13.30595], [2.666254, -0.007432, 12.394462], [2.669768, 3.020288, 11.365495], [1.087366, 0.999685, 10.360471], [9.009979, 9.029867, 9.382626], [2.671411, 1.999987, 8.3725], [1.086142, 0.015346, 7.347683], [1.155225, 3.01995, 6.431804], [2.374673, 0.986051, 5.200283], [3.968559, 9.066951, 14.528888], [5.182836, 7.024922, 15.769241], [5.247772, 0.001426, 16.686948], [3.658125, 8.03495, 17.699964], [2.078779, 6.016683, 0.042737], [5.2473, 9.036114, 1.023718], [3.662499, 7.016454, 2.023387], [3.661143, 0.019499, 3.051767], [5.174743, 8.032273, 3.970863], [2.717098, 7.001284, 13.343229], [4.244948, 5.010687, 12.39528], [4.250674, 8.029529, 11.374075], [2.671141, 6.012947, 10.365142], [1.087428, 4.019446, 9.378137], [4.255178, 7.011707, 8.374199], [2.66991, 5.026216, 7.348937], [2.738386, 8.030337, 6.433508], [3.957518, 5.994838, 5.198161], [5.537548, 4.042879, 14.540623], [6.763711, 2.006994, 15.768868], [6.840838, 5.016613, 16.679362], [5.246941, 3.027045, 17.706816], [3.660714, 1.004536, 0.039086], [6.830447, 4.025571, 1.017217], [5.24566, 2.006037, 2.027573], [5.247605, 5.029652, 3.050979], [6.762243, 3.021812, 3.966113], [4.318726, 2.007382, 13.304721], [5.835851, -0.002345, 12.393036], [5.83849, 3.021416, 11.365308], [4.255985, 1.001835, 10.35976], [2.671559, 9.029504, 9.383142], [5.840261, 2.000144, 8.371857], [4.254698, 0.015172, 7.348416], [4.322831, 3.01987, 6.432835], [5.543485, 0.984515, 5.200117], [7.127993, 9.051047, 14.538353], [8.358612, 7.025165, 15.772411], [8.419416, 0.000443, 16.682411], [6.830037, 8.037347, 17.708632], [5.245994, 6.017371, 0.037892], [8.412396, 9.037336, 1.020955], [6.830793, 7.015261, 2.027681], [6.829742, 0.020219, 3.049064], [8.344727, 8.03491, 3.968893], [5.901037, 7.00991, 13.304185], [7.418216, 5.005649, 12.38934], [7.423432, 8.032656, 11.367864], [5.838108, 6.012818, 10.360102], [4.255889, 4.021129, 9.380922], [7.423992, 7.011493, 8.373666], [5.83827, 5.026262, 7.347037], [5.906438, 8.030136, 6.435043], [7.12738, 5.996148, 5.199354], [8.708909, 4.043761, 14.540111], [0.425108, 2.009214, 15.771254], [0.520272, 5.037221, 16.662407], [8.414721, 3.026165, 17.706236], [6.830849, 1.008828, 0.038598], [0.49201, 4.027699, 1.012272], [8.41477, 2.006167, 2.027168], [8.41619, 5.029991, 3.050491], [0.425453, 3.024191, 3.964716], [7.489677, 2.004052, 13.303532], [9.008305, -0.005439, 12.396881], [9.007167, 3.019003, 11.365426], [7.424545, 1.00084, 10.358862], [5.839528, 9.030573, 9.382526], [9.008984, 1.999971, 8.372603], [7.423775, 0.015419, 7.346395], [7.491832, 3.021587, 6.433508], [8.711306, 0.987552, 5.199933], [0.797038, 9.029547, 14.550006], [2.042058, 7.032327, 15.805462], [2.077439, 0.001003, 16.680952], [0.494766, 8.039751, 17.711067], [8.418803, 6.017868, 0.035478], [2.075758, 9.034359, 1.017172], [0.493096, 7.015997, 2.025549], [0.492033, 0.019741, 3.051377], [2.006523, 8.033413, 3.967259], [9.064278, 7.00294, 13.299965], [1.078652, 5.002685, 12.383434], [1.087063, 8.028619, 11.373473], [9.007554, 6.011386, 10.356705], [7.424186, 4.020139, 9.379435], [1.087265, 7.011123, 8.373558], [9.007431, 5.026198, 7.346388], [9.076233, 8.029574, 6.434315], [0.79086, 5.996645, 5.199901]]}}, {"cell": "Σ5(310) tilt boundary with one Re", "site": "in place of one W, 0.0 Å from site 3, 13 neighbours at 2.66–3.18 Å and the next at 4.08", "energy_from_the_grain_eV": -0.274, "k_mesh": [4, 3, 2], "energy_eV": -1123363.3592508512, "stress_GPa": [[5.6317, -0.0131, -0.0002], [-0.0131, 3.6097, 0.1004], [-0.0002, 0.1004, 0.4388]], "total_site_moment_bohr_magnetons": 0.0, "start_made_by": "relaxation in the learned potential PET-OMat", "start_angstrom": {"symbols": ["W", "W", "W", "W", "W", "W", "W", "W", "W", "W", "W", "W", "W", "W", "W", "W", "W", "W", "W", "W", "W", "W", "W", "W", "W", "W", "W", "W", "W", "W", "W", "W", "W", "W", "W", "W", "W", "W", "W", "W", "W", "W", "W", "W", "W", "W", "W", "W", "W", "W", "W", "W", "W", "W", "W", "W", "W", "W", "W", "W", "W", "Re", "W", "W", "W", "W", "W", "W", "W", "W", "W", "W", "W", "W", "W", "W", "W", "W", "W", "W", "W", "W", "W", "W", "W", "W", "W", "W", "W", "W", "W", "W", "W", "W", "W", "W", "W", "W", "W", "W", "W", "W", "W", "W", "W", "W", "W", "W"], "cell": [[9.5064, 0.0, 0.0], [0.0, 10.020625, 0.0], [0.0, 0.0, 18.675206]], "positions": [[2.374076, 4.040928, 14.539673], [3.596477, 2.009206, 15.771174], [3.663272, 5.012898, 16.685539], [2.078406, 3.028763, 17.71195], [0.490956, 1.008416, 0.042954], [3.660729, 4.028878, 1.022372], [2.075346, 2.00735, 2.028543], [2.079166, 5.03238, 3.056351], [3.595549, 3.020537, 3.964386], [1.152436, 2.003602, 13.304799], [2.668746, -0.001721, 12.390737], [2.67118, 3.021237, 11.364829], [1.08811, 1.000873, 10.35718], [9.010202, 9.028207, 9.379575], [2.672183, 1.999134, 8.369559], [1.083269, 0.012339, 7.345526], [1.154665, 3.019729, 6.432111], [2.377601, 0.985601, 5.201132], [3.958892, 9.051186, 14.538282], [5.180914, 7.019445, 15.771994], [5.247239, 0.001988, 16.686669], [3.661836, 8.037225, 17.710175], [2.075806, 6.019094, 0.045853], [5.247519, 9.039382, 1.022223], [3.661333, 7.019782, 2.033454], [3.665576, 0.02302, 3.049561], [5.188808, 8.052671, 3.967541], [2.737171, 7.013633, 13.305087], [4.253456, 5.008005, 12.390585], [4.255253, 8.03162, 11.366158], [2.67197, 6.010136, 10.358382], [1.088666, 4.018228, 9.378247], [4.253379, 7.007256, 8.374664], [2.672966, 5.022127, 7.34481], [2.735144, 8.029346, 6.435799], [3.962172, 6.00565, 5.199424], [5.543199, 4.040804, 14.539636], [6.765158, 2.009325, 15.771852], [6.832119, 5.0133, 16.686858], [5.247301, 3.028935, 17.712244], [3.661628, 1.008221, 0.042504], [6.829822, 4.026336, 1.023512], [5.24321, 2.010351, 2.026664], [5.249841, 5.03299, 3.059435], [6.76244, 3.012194, 3.963292], [4.321343, 2.003569, 13.304991], [5.837601, -0.001811, 12.390987], [5.839893, 3.020819, 11.364749], [4.256538, 1.000745, 10.357851], [2.671946, 9.028974, 9.380381], [5.840703, 1.998114, 8.368763], [4.253648, 0.012751, 7.346989], [4.328122, 3.012889, 6.42757], [5.560043, 0.95136, 5.187755], [7.127369, 9.051522, 14.539356], [8.349483, 7.019507, 15.771851], [8.416411, 0.002531, 16.685663], [6.831627, 8.039331, 17.712537], [5.244721, 6.020884, 0.046184], [8.41734, 9.036499, 1.016465], [6.828741, 7.020517, 2.028563], [6.826975, 0.025923, 3.026256], [8.324267, 8.063834, 3.96454], [5.906053, 7.013331, 13.30528], [7.422612, 5.007813, 12.390618], [7.424196, 8.031488, 11.366246], [5.841296, 6.010143, 10.358421], [4.25759, 4.017519, 9.377896], [7.424337, 7.007994, 8.373574], [5.840454, 5.021256, 7.345337], [5.897254, 8.024523, 6.43991], [7.129618, 6.005772, 5.200041], [8.711624, 4.040942, 14.539856], [0.427138, 2.009342, 15.771229], [0.494683, 5.013274, 16.685716], [8.416438, 3.028477, 17.713479], [6.829689, 1.008909, 0.042131], [0.492001, 4.02896, 1.023008], [8.410955, 2.004036, 2.030226], [8.416171, 5.03466, 3.05982], [0.421937, 3.019826, 3.966627], [7.489996, 2.003636, 13.305349], [9.006434, -0.001783, 12.390648], [9.008898, 3.021256, 11.364918], [7.425719, 1.000521, 10.357976], [5.840958, 9.02859, 9.380696], [9.009087, 1.998431, 8.37024], [7.420943, 0.01008, 7.346814], [7.493615, 3.015903, 6.428477], [8.711705, 0.976987, 5.205069], [0.790179, 9.05124, 14.538448], [2.012676, 7.019224, 15.772468], [2.078731, 0.002798, 16.685304], [0.494023, 8.037625, 17.711314], [8.413831, 6.019812, 0.045874], [2.07873, 9.036212, 1.021477], [0.488405, 7.021599, 2.035267], [0.490127, 0.023902, 3.048445], [2.005821, 8.039736, 3.968974], [9.0747, 7.013673, 13.305223], [1.084618, 5.007974, 12.390872], [1.086428, 8.031642, 11.365847], [9.010381, 6.010356, 10.358224], [7.426175, 4.017589, 9.378189], [1.085562, 7.00882, 8.371678], [9.008475, 5.023159, 7.34583], [9.071191, 8.027737, 6.42901], [0.790482, 5.998938, 5.201231]]}, "relaxed_by_dft_angstrom": {"symbols": ["W", "W", "W", "W", "W", "W", "W", "W", "W", "W", "W", "W", "W", "W", "W", "W", "W", "W", "W", "W", "W", "W", "W", "W", "W", "W", "W", "W", "W", "W", "W", "W", "W", "W", "W", "W", "W", "W", "W", "W", "W", "W", "W", "W", "W", "W", "W", "W", "W", "W", "W", "W", "W", "W", "W", "W", "W", "W", "W", "W", "W", "Re", "W", "W", "W", "W", "W", "W", "W", "W", "W", "W", "W", "W", "W", "W", "W", "W", "W", "W", "W", "W", "W", "W", "W", "W", "W", "W", "W", "W", "W", "W", "W", "W", "W", "W", "W", "W", "W", "W", "W", "W", "W", "W", "W", "W", "W", "W"], "cell": [[9.5064, 0.0, 0.0], [0.0, 10.020625, 0.0], [0.0, 0.0, 18.675206]], "positions": [[2.373958, 4.044576, 14.539323], [3.591252, 2.008076, 15.770314], [3.660568, 5.012632, 16.686542], [2.073601, 3.029303, 17.710289], [0.487536, 1.008862, 0.042916], [3.656852, 4.029672, 1.022948], [2.071011, 2.006093, 2.027528], [2.076029, 5.030469, 3.057798], [3.593088, 3.018881, 3.965186], [1.158089, 2.005432, 13.306081], [2.672618, -0.001427, 12.390743], [2.675274, 3.022357, 11.364389], [1.091914, 1.002608, 10.357438], [9.014129, 9.0297, 9.380352], [2.676549, 1.999585, 8.367797], [1.086144, 0.013576, 7.34512], [1.157986, 3.017995, 6.429906], [2.379758, 0.982083, 5.199206], [3.959887, 9.053437, 14.536957], [5.17692, 7.018682, 15.772111], [5.242857, 0.002202, 16.688495], [3.656745, 8.037474, 17.709326], [2.071439, 6.019197, 0.046664], [5.245367, 9.040467, 1.024814], [3.659736, 7.019833, 2.033097], [3.66637, 0.021932, 3.049638], [5.183921, 8.047417, 3.971034], [2.741873, 7.014754, 13.307302], [4.256831, 5.008002, 12.390163], [4.258414, 8.032161, 11.367036], [2.675847, 6.01166, 10.357106], [1.092216, 4.019512, 9.376455], [4.256945, 7.007137, 8.373323], [2.675249, 5.021791, 7.341754], [2.735067, 8.030011, 6.435683], [3.959909, 6.005067, 5.200636], [5.542479, 4.043076, 14.539127], [6.760245, 2.008114, 15.772322], [6.829125, 5.013485, 16.686889], [5.242472, 3.029216, 17.711834], [3.657527, 1.009094, 0.042591], [6.825846, 4.028308, 1.024082], [5.239386, 2.012207, 2.024893], [5.247554, 5.031728, 3.059103], [6.758252, 3.006337, 3.963398], [4.326416, 2.005678, 13.305424], [5.84128, -0.001592, 12.391183], [5.844182, 3.022039, 11.364568], [4.259705, 1.002297, 10.358339], [2.675114, 9.030047, 9.380205], [5.843877, 1.99907, 8.369063], [4.257114, 0.013369, 7.348813], [4.331994, 3.00973, 6.42422], [5.567836, 0.939055, 5.189465], [7.127381, 9.052604, 14.538601], [8.346111, 7.018651, 15.771515], [8.411989, 0.002634, 16.68698], [6.826956, 8.039155, 17.711928], [5.240127, 6.021466, 0.04611], [8.413781, 9.035995, 1.017266], [6.826512, 7.021937, 2.029916], [6.829745, 0.028634, 3.019388], [8.32349, 8.060246, 3.970445], [5.910115, 7.014187, 13.306245], [7.425669, 5.007706, 12.389693], [7.428038, 8.03231, 11.367614], [5.844566, 6.01129, 10.358459], [4.260693, 4.019238, 9.37626], [7.427264, 7.008267, 8.374823], [5.842813, 5.021834, 7.3434], [5.89966, 8.026285, 6.443771], [7.126803, 6.008335, 5.196347], [8.711391, 4.043419, 14.539193], [0.421838, 2.008622, 15.770458], [0.491553, 5.013063, 16.686094], [8.411133, 3.028029, 17.713169], [6.826585, 1.009525, 0.041816], [0.489196, 4.029881, 1.023738], [8.407699, 2.003158, 2.03037], [8.411925, 5.032383, 3.0591], [0.418674, 3.017018, 3.967683], [7.495226, 2.005586, 13.306781], [9.010255, -0.00144, 12.391264], [9.012754, 3.022093, 11.365228], [7.429014, 1.002155, 10.358974], [5.843999, 9.029399, 9.38231], [9.01311, 2.000187, 8.370546], [7.423757, 0.011021, 7.351776], [7.495725, 3.013476, 6.429099], [8.708847, 0.970989, 5.201797], [0.790497, 9.050441, 14.536544], [2.008628, 7.018227, 15.774361], [2.074618, 0.003065, 16.684279], [0.489988, 8.037724, 17.710207], [8.408984, 6.020806, 0.045852], [2.07516, 9.03649, 1.021794], [0.485453, 7.020354, 2.035141], [0.489577, 0.021581, 3.047634], [2.005742, 8.037093, 3.968977], [9.078672, 7.013764, 13.305467], [1.088295, 5.007726, 12.389121], [1.090648, 8.032278, 11.366571], [9.013561, 6.011842, 10.357599], [7.429012, 4.018621, 9.3774], [1.089314, 7.009474, 8.371562], [9.010191, 5.023633, 7.344001], [9.067973, 8.028204, 6.430556], [0.790835, 5.999356, 5.20181]]}}, {"cell": "Σ5(310) tilt boundary with one Re", "site": "in place of one W, 0.0 Å from site 4, 14 neighbours at 2.66–3.36 Å and the next at 4.39", "energy_from_the_grain_eV": -0.119, "k_mesh": [4, 3, 2], "energy_eV": -1123363.2051409553, "stress_GPa": [[5.5956, -0.0002, -0.0077], [-0.0002, 3.5731, 0.0235], [-0.0077, 0.0235, 0.4228]], "total_site_moment_bohr_magnetons": 0.0, "start_made_by": "relaxation in the learned potential PET-OMat", "start_angstrom": {"symbols": ["W", "W", "W", "Re", "W", "W", "W", "W", "W", "W", "W", "W", "W", "W", "W", "W", "W", "W", "W", "W", "W", "W", "W", "W", "W", "W", "W", "W", "W", "W", "W", "W", "W", "W", "W", "W", "W", "W", "W", "W", "W", "W", "W", "W", "W", "W", "W", "W", "W", "W", "W", "W", "W", "W", "W", "W", "W", "W", "W", "W", "W", "W", "W", "W", "W", "W", "W", "W", "W", "W", "W", "W", "W", "W", "W", "W", "W", "W", "W", "W", "W", "W", "W", "W", "W", "W", "W", "W", "W", "W", "W", "W", "W", "W", "W", "W", "W", "W", "W", "W", "W", "W", "W", "W", "W", "W", "W", "W"], "cell": [[9.5064, 0.0, 0.0], [0.0, 10.020625, 0.0], [0.0, 0.0, 18.675206]], "positions": [[2.374686, 4.040305, 14.537271], [3.60307, 2.007043, 15.782834], [3.662443, 5.004344, 16.688583], [2.075236, 3.021348, 17.714415], [0.497361, 1.007846, 0.039488], [3.661332, 4.022376, 1.019062], [2.079274, 2.005647, 2.022539], [2.080498, 5.027997, 3.050779], [3.597813, 3.023643, 3.963246], [1.147527, 2.003837, 13.30822], [2.665428, 0.001056, 12.390751], [2.667991, 3.024271, 11.365831], [1.085121, 1.004042, 10.358884], [9.007401, 9.032429, 9.379777], [2.668133, 2.002577, 8.371603], [1.083319, 0.016771, 7.346431], [1.150378, 3.022196, 6.432493], [2.375178, 0.988784, 5.198148], [3.957453, 9.057109, 14.539964], [5.181329, 7.018138, 15.770693], [5.251967, 0.000324, 16.685337], [3.664802, 8.034633, 17.709493], [2.078992, 6.010542, 0.04151], [5.247721, 9.031719, 1.019796], [3.664416, 7.012535, 2.026912], [3.664452, 0.019489, 3.050309], [5.180535, 8.033841, 3.966109], [2.733855, 7.017018, 13.305269], [4.250675, 5.010741, 12.392067], [4.252748, 8.034739, 11.366035], [2.669585, 6.014256, 10.358789], [1.085331, 4.022089, 9.380348], [4.252536, 7.012869, 8.372082], [2.667367, 5.026778, 7.347159], [2.734995, 8.03232, 6.432376], [3.959677, 5.998686, 5.200091], [5.540446, 4.040838, 14.540091], [6.768303, 2.008138, 15.771286], [6.833971, 5.010279, 16.684155], [5.245688, 3.024667, 17.71216], [3.662083, 1.007007, 0.040466], [6.83119, 4.022799, 1.019628], [5.247184, 2.003663, 2.025654], [5.25012, 5.028645, 3.055029], [6.766263, 3.022013, 3.964866], [4.314105, 2.005488, 13.308467], [5.833807, 0.001478, 12.392325], [5.836606, 3.024376, 11.366742], [4.253731, 1.004072, 10.358948], [2.669731, 9.032494, 9.379489], [5.836894, 2.002635, 8.372108], [4.251857, 0.016568, 7.346566], [4.319234, 3.021819, 6.43235], [5.544213, 0.98813, 5.200096], [7.126728, 9.050279, 14.540132], [8.352701, 7.017702, 15.769893], [8.422202, 0.002962, 16.683097], [6.833967, 8.034002, 17.710192], [5.246538, 6.012735, 0.041893], [8.416115, 9.031498, 1.01945], [6.832835, 7.013558, 2.027345], [6.833387, 0.018421, 3.051773], [8.349587, 8.033768, 3.966045], [5.902847, 7.015356, 13.304213], [7.420703, 5.010246, 12.392628], [7.421612, 8.03471, 11.365915], [5.838581, 6.014342, 10.358528], [4.254184, 4.021925, 9.380518], [7.421562, 7.012711, 8.372379], [5.836179, 5.026834, 7.347259], [5.904062, 8.032363, 6.433389], [7.128448, 5.998586, 5.200057], [8.714382, 4.039606, 14.542667], [0.436881, 2.011139, 15.777668], [0.499702, 5.00413, 16.689314], [8.418978, 3.02522, 17.71182], [6.83296, 1.004345, 0.040912], [0.494196, 4.022579, 1.018713], [8.418558, 2.003392, 2.025376], [8.418789, 5.028137, 3.054217], [0.429405, 3.022581, 3.963807], [7.486234, 2.004771, 13.303755], [9.00322, 0.000354, 12.391189], [9.006215, 3.024298, 11.366366], [7.422601, 1.003891, 10.358623], [5.838519, 9.032628, 9.380056], [9.005913, 2.002545, 8.37209], [7.420831, 0.016704, 7.346758], [7.488226, 3.021963, 6.433043], [8.713465, 0.98837, 5.199657], [0.789888, 9.055722, 14.540777], [2.013541, 7.012673, 15.772608], [2.08353, 0.002253, 16.685434], [0.496294, 8.035093, 17.709539], [8.417747, 6.012959, 0.041371], [2.078931, 9.034081, 1.017545], [0.495382, 7.012709, 2.026905], [0.496222, 0.019382, 3.049835], [2.01226, 8.033644, 3.964179], [9.072156, 7.015897, 13.304379], [1.083577, 5.009587, 12.393313], [1.084012, 8.034213, 11.365724], [9.007052, 6.014174, 10.3584], [7.422856, 4.021853, 9.380366], [1.084021, 7.01269, 8.372049], [9.005162, 5.026852, 7.347046], [9.072979, 8.032106, 6.433191], [0.790922, 5.998479, 5.19949]]}, "relaxed_by_dft_angstrom": {"symbols": ["W", "W", "W", "Re", "W", "W", "W", "W", "W", "W", "W", "W", "W", "W", "W", "W", "W", "W", "W", "W", "W", "W", "W", "W", "W", "W", "W", "W", "W", "W", "W", "W", "W", "W", "W", "W", "W", "W", "W", "W", "W", "W", "W", "W", "W", "W", "W", "W", "W", "W", "W", "W", "W", "W", "W", "W", "W", "W", "W", "W", "W", "W", "W", "W", "W", "W", "W", "W", "W", "W", "W", "W", "W", "W", "W", "W", "W", "W", "W", "W", "W", "W", "W", "W", "W", "W", "W", "W", "W", "W", "W", "W", "W", "W", "W", "W", "W", "W", "W", "W", "W", "W", "W", "W", "W", "W", "W", "W"], "cell": [[9.5064, 0.0, 0.0], [0.0, 10.020625, 0.0], [0.0, 0.0, 18.675206]], "positions": [[2.378522, 4.046523, 14.531967], [3.589743, 2.013737, 15.778732], [3.656852, 5.004128, 16.692401], [2.071781, 3.019774, 17.717051], [0.491867, 1.008703, 0.038189], [3.655404, 4.020492, 1.019234], [2.0737, 2.003762, 2.022005], [2.076487, 5.026391, 3.050097], [3.592587, 3.021787, 3.966168], [1.155664, 2.004227, 13.309669], [2.671404, 0.000503, 12.390228], [2.674266, 3.024999, 11.36559], [1.090251, 1.005775, 10.359525], [9.012418, 9.033954, 9.379608], [2.673634, 2.003463, 8.371439], [1.087632, 0.018184, 7.346539], [1.155922, 3.022663, 6.431843], [2.37317, 0.985672, 5.197299], [3.957669, 9.056406, 14.539647], [5.175493, 7.015839, 15.769895], [5.245992, 0.002186, 16.685157], [3.659011, 8.033893, 17.708612], [2.074102, 6.008227, 0.041474], [5.242139, 9.030538, 1.019952], [3.658953, 7.011304, 2.02703], [3.660164, 0.018314, 3.048586], [5.174593, 8.031623, 3.968033], [2.738999, 7.018575, 13.305234], [4.255254, 5.010272, 12.392215], [4.257929, 8.035459, 11.366031], [2.674957, 6.01614, 10.358299], [1.090574, 4.023414, 9.380267], [4.258482, 7.01381, 8.371869], [2.671884, 5.028242, 7.347248], [2.740482, 8.032496, 6.432098], [3.957349, 5.995877, 5.199832], [5.542472, 4.042445, 14.54028], [6.764797, 2.006601, 15.772303], [6.829867, 5.010244, 16.686039], [5.239209, 3.0238, 17.710489], [3.654863, 1.00708, 0.039447], [6.825393, 4.022434, 1.020108], [5.242008, 2.002278, 2.025297], [5.245662, 5.027625, 3.054333], [6.75961, 3.02045, 3.967815], [4.322367, 2.004057, 13.309374], [5.840468, 0.000639, 12.391371], [5.84243, 3.025228, 11.366803], [4.25919, 1.00561, 10.359156], [2.674904, 9.034127, 9.379049], [5.842767, 2.003557, 8.371976], [4.25608, 0.01828, 7.34682], [4.324071, 3.022103, 6.431988], [5.542347, 0.985618, 5.199476], [7.12699, 9.050843, 14.53952], [8.348347, 7.014746, 15.769219], [8.418443, 0.002176, 16.684441], [6.827923, 8.034554, 17.708027], [5.242013, 6.011755, 0.041419], [8.409829, 9.030587, 1.020436], [6.827339, 7.013532, 2.02796], [6.829123, 0.017341, 3.052504], [8.344732, 8.033582, 3.968311], [5.908869, 7.016424, 13.30504], [7.425652, 5.010564, 12.392371], [7.427045, 8.035739, 11.365947], [5.843528, 6.015591, 10.358827], [4.258939, 4.023252, 9.380312], [7.427172, 7.013598, 8.372126], [5.840843, 5.028149, 7.346911], [5.909385, 8.032679, 6.432442], [7.126327, 5.996002, 5.198298], [8.717717, 4.041075, 14.540855], [0.43216, 2.013618, 15.777515], [0.496833, 5.002998, 16.692339], [8.412879, 3.024885, 17.711649], [6.827336, 1.004201, 0.041575], [0.488157, 4.021118, 1.020095], [8.412871, 2.002649, 2.025313], [8.414474, 5.027559, 3.053791], [0.424066, 3.020795, 3.964601], [7.490929, 2.006232, 13.304668], [9.008782, 0.000764, 12.391818], [9.011653, 3.025017, 11.367503], [7.427742, 1.005436, 10.358274], [5.84373, 9.033801, 9.379663], [9.011621, 2.003621, 8.371932], [7.425313, 0.017951, 7.346393], [7.493712, 3.022129, 6.432478], [8.712651, 0.98585, 5.19973], [0.789825, 9.054943, 14.540551], [2.008655, 7.012666, 15.772315], [2.079743, 0.002455, 16.686972], [0.490702, 8.034163, 17.709696], [8.412524, 6.01272, 0.041426], [2.07311, 9.031706, 1.017734], [0.489868, 7.011364, 2.027362], [0.491993, 0.01825, 3.048348], [2.006605, 8.032146, 3.966338], [9.077996, 7.0177, 13.304655], [1.088512, 5.009348, 12.391225], [1.089336, 8.035589, 11.365847], [9.01223, 6.015763, 10.358529], [7.428055, 4.023354, 9.380391], [1.089628, 7.013829, 8.371953], [9.009596, 5.02817, 7.347194], [9.077942, 8.031967, 6.432908], [0.788616, 5.995993, 5.199075]]}}, {"cell": "clean Σ5(210) tilt boundary", "k_mesh": [4, 5, 2], "energy_eV": -873348.3189772194, "stress_GPa": [[3.3706, -0.0, -0.0], [-0.0, 5.5311, -0.2072], [-0.0, -0.2072, -0.4242]], "total_site_moment_bohr_magnetons": 0.0, "start_made_by": "relaxation in the learned potential PET-OMat", "start_angstrom": {"symbols": ["W", "W", "W", "W", "W", "W", "W", "W", "W", "W", "W", "W", "W", "W", "W", "W", "W", "W", "W", "W", "W", "W", "W", "W", "W", "W", "W", "W", "W", "W", "W", "W", "W", "W", "W", "W", "W", "W", "W", "W", "W", "W", "W", "W", "W", "W", "W", "W", "W", "W", "W", "W", "W", "W", "W", "W", "W", "W", "W", "W", "W", "W", "W", "W", "W", "W", "W", "W", "W", "W", "W", "W", "W", "W", "W", "W", "W", "W", "W", "W", "W", "W", "W", "W"], "cell": [[9.5064, 0.0, 0.0], [0.0, 7.085652, -0.0], [0.0, 3.306638, 20.520443]], "positions": [[3.970209, 3.600212, 15.519647], [0.779628, 8.123897, 16.835357], [2.358479, 5.814654, 17.08991], [0.761426, 3.705088, 18.057112], [2.355851, 8.637612, 18.879548], [0.770476, 6.485884, 19.421484], [2.352271, 4.395196, 20.117152], [0.767871, 5.997324, 0.43363], [2.354876, 3.906635, 1.129298], [0.771451, 1.754907, 1.671234], [2.345826, 6.687431, 2.49367], [0.774079, 4.577866, 3.460872], [2.364028, 2.268622, 3.715425], [8.723409, 6.792307, 5.031135], [2.373225, 8.440734, 14.781387], [0.788469, 6.260238, 14.281491], [2.377151, 4.167662, 13.43645], [0.790632, 9.103131, 12.713477], [2.374877, 6.957608, 12.073892], [0.790309, 4.85036, 11.343354], [2.374733, 2.725587, 10.60598], [0.790333, 7.666932, 9.944802], [2.374709, 5.542159, 9.207428], [0.790477, 3.434911, 8.47689], [2.375032, 1.289388, 7.837305], [0.792751, 6.224857, 7.114332], [2.372869, 4.132281, 6.269291], [0.788825, 1.951785, 5.769395], [7.139009, 3.600212, 15.519647], [3.948428, 8.123897, 16.835357], [5.527279, 5.814654, 17.08991], [3.930226, 3.705088, 18.057112], [5.524651, 8.637612, 18.879548], [3.939276, 6.485884, 19.421484], [5.521071, 4.395196, 20.117152], [3.936671, 5.997324, 0.43363], [5.523676, 3.906635, 1.129298], [3.940251, 1.754907, 1.671234], [5.514626, 6.687431, 2.49367], [3.942879, 4.577866, 3.460872], [5.532828, 2.268622, 3.715425], [2.385809, 6.792307, 5.031135], [5.542025, 8.440734, 14.781387], [3.957269, 6.260238, 14.281491], [5.545951, 4.167662, 13.43645], [3.959432, 9.103131, 12.713477], [5.543677, 6.957608, 12.073892], [3.959109, 4.85036, 11.343354], [5.543533, 2.725587, 10.60598], [3.959133, 7.666932, 9.944802], [5.543509, 5.542159, 9.207428], [3.959277, 3.434911, 8.47689], [5.543832, 1.289388, 7.837305], [3.961551, 6.224857, 7.114332], [5.541669, 4.132281, 6.269291], [3.957625, 1.951785, 5.769395], [0.801409, 3.600212, 15.519647], [7.117228, 8.123897, 16.835357], [8.696079, 5.814654, 17.08991], [7.099026, 3.705088, 18.057112], [8.693451, 8.637612, 18.879548], [7.108076, 6.485884, 19.421484], [8.689871, 4.395196, 20.117152], [7.105471, 5.997324, 0.43363], [8.692476, 3.906635, 1.129298], [7.109051, 1.754907, 1.671234], [8.683426, 6.687431, 2.49367], [7.111679, 4.577866, 3.460872], [8.701628, 2.268622, 3.715425], [5.554609, 6.792307, 5.031135], [8.710825, 8.440734, 14.781387], [7.126069, 6.260238, 14.281491], [8.714751, 4.167662, 13.43645], [7.128232, 9.103131, 12.713477], [8.712477, 6.957608, 12.073892], [7.127909, 4.85036, 11.343354], [8.712333, 2.725587, 10.60598], [7.127933, 7.666932, 9.944802], [8.712309, 5.542159, 9.207428], [7.128077, 3.434911, 8.47689], [8.712632, 1.289388, 7.837305], [7.130351, 6.224857, 7.114332], [8.710469, 4.132281, 6.269291], [7.126425, 1.951785, 5.769395]]}, "relaxed_by_dft_angstrom": {"symbols": ["W", "W", "W", "W", "W", "W", "W", "W", "W", "W", "W", "W", "W", "W", "W", "W", "W", "W", "W", "W", "W", "W", "W", "W", "W", "W", "W", "W", "W", "W", "W", "W", "W", "W", "W", "W", "W", "W", "W", "W", "W", "W", "W", "W", "W", "W", "W", "W", "W", "W", "W", "W", "W", "W", "W", "W", "W", "W", "W", "W", "W", "W", "W", "W", "W", "W", "W", "W", "W", "W", "W", "W", "W", "W", "W", "W", "W", "W", "W", "W", "W", "W", "W", "W"], "cell": [[9.5064, 0.0, 0.0], [0.0, 7.085652, 0.0], [0.0, 3.306638, 20.520443]], "positions": [[3.996915, 3.588903, 15.539296], [0.775267, 8.171619, 16.817255], [2.34788, 5.810677, 17.122332], [0.736823, 3.701571, 18.064305], [2.341086, 8.6205, 18.886133], [0.757346, 6.487982, 19.422564], [2.335511, 4.38627, 20.125752], [0.751111, 6.006249, 0.42503], [2.341746, 3.904537, 1.128218], [0.756686, 1.772019, 1.664649], [2.321223, 6.690948, 2.486477], [0.76348, 4.581842, 3.42845], [2.359667, 2.2209, 3.733527], [8.750115, 6.803617, 5.011486], [2.380183, 8.383916, 14.762069], [0.794782, 6.221426, 14.262288], [2.389247, 4.145923, 13.441897], [0.799712, 9.100869, 12.711982], [2.382005, 6.95183, 12.055969], [0.797826, 4.84338, 11.342468], [2.383155, 2.723658, 10.603787], [0.798755, 7.668861, 9.946995], [2.382226, 5.549139, 9.208314], [0.797605, 3.440689, 8.494813], [2.384112, 1.29165, 7.8388], [0.804847, 6.246596, 7.108885], [2.379182, 4.171093, 6.288494], [0.795783, 2.008603, 5.788713], [7.165715, 3.588903, 15.539296], [3.944067, 8.171619, 16.817255], [5.51668, 5.810677, 17.122332], [3.905623, 3.701571, 18.064305], [5.509886, 8.6205, 18.886133], [3.926146, 6.487982, 19.422564], [5.504311, 4.38627, 20.125752], [3.919911, 6.006249, 0.42503], [5.510546, 3.904537, 1.128218], [3.925486, 1.772019, 1.664649], [5.490023, 6.690948, 2.486477], [3.93228, 4.581842, 3.42845], [5.528467, 2.2209, 3.733527], [2.412515, 6.803617, 5.011486], [5.548983, 8.383916, 14.762069], [3.963582, 6.221426, 14.262288], [5.558047, 4.145923, 13.441897], [3.968512, 9.100869, 12.711982], [5.550805, 6.95183, 12.055969], [3.966626, 4.84338, 11.342468], [5.551955, 2.723658, 10.603787], [3.967555, 7.668861, 9.946995], [5.551026, 5.549139, 9.208314], [3.966405, 3.440689, 8.494813], [5.552912, 1.29165, 7.8388], [3.973647, 6.246596, 7.108885], [5.547982, 4.171093, 6.288494], [3.964583, 2.008603, 5.788713], [0.828115, 3.588903, 15.539296], [7.112867, 8.171619, 16.817255], [8.68548, 5.810677, 17.122332], [7.074423, 3.701571, 18.064305], [8.678686, 8.6205, 18.886133], [7.094946, 6.487982, 19.422564], [8.673111, 4.38627, 20.125752], [7.088711, 6.006249, 0.42503], [8.679346, 3.904537, 1.128218], [7.094286, 1.772019, 1.664649], [8.658823, 6.690948, 2.486477], [7.10108, 4.581842, 3.42845], [8.697267, 2.2209, 3.733527], [5.581315, 6.803617, 5.011486], [8.717783, 8.383916, 14.762069], [7.132382, 6.221426, 14.262288], [8.726847, 4.145923, 13.441897], [7.137312, 9.100869, 12.711982], [8.719605, 6.95183, 12.055969], [7.135426, 4.84338, 11.342468], [8.720755, 2.723658, 10.603787], [7.136355, 7.668861, 9.946995], [8.719826, 5.549139, 9.208314], [7.135205, 3.440689, 8.494813], [8.721712, 1.29165, 7.8388], [7.142447, 6.246596, 7.108885], [8.716782, 4.171093, 6.288494], [7.133383, 2.008603, 5.788713]]}}, {"cell": "Σ5(210) tilt boundary with one Re", "site": "in place of one W, 0.1 Å from site 2, 12 neighbours at 2.54–3.18 Å and the next at 4.11", "energy_from_the_grain_eV": -0.717, "k_mesh": [4, 5, 2], "energy_eV": -873832.4350095864, "stress_GPa": [[3.9628, -0.0104, -0.0143], [-0.0104, 5.633, -0.1875], [-0.0143, -0.1875, 0.1746]], "total_site_moment_bohr_magnetons": 0.0, "start_made_by": "relaxation in the learned potential PET-OMat", "start_angstrom": {"symbols": ["W", "W", "W", "W", "W", "W", "W", "W", "W", "W", "W", "W", "W", "W", "W", "W", "W", "W", "W", "W", "W", "W", "W", "W", "W", "W", "W", "W", "W", "W", "W", "W", "W", "W", "W", "W", "W", "W", "W", "W", "W", "W", "W", "W", "W", "W", "W", "W", "W", "W", "W", "W", "W", "W", "W", "W", "W", "W", "W", "W", "W", "W", "W", "W", "W", "W", "W", "W", "Re", "W", "W", "W", "W", "W", "W", "W", "W", "W", "W", "W", "W", "W", "W", "W"], "cell": [[9.5064, 0.0, 0.0], [0.0, 7.085652, 0.0], [0.0, 3.306638, 20.520443]], "positions": [[3.980585, 3.589124, 15.545505], [0.779897, 8.176579, 16.826139], [2.358487, 5.816038, 17.128959], [0.758745, 3.709097, 18.073559], [2.353588, 8.627111, 18.895428], [0.770672, 6.494711, 19.438286], [2.350919, 4.395319, 20.135757], [0.765975, 6.016127, 0.442033], [2.352478, 3.914074, 1.139179], [0.764426, 1.785077, 1.689334], [2.348592, 6.710473, 2.486788], [0.762727, 4.602013, 3.465705], [2.366924, 2.244985, 3.738433], [8.733785, 6.827974, 5.022897], [2.376187, 8.377537, 14.767217], [0.791266, 6.216339, 14.267715], [2.381409, 4.137745, 13.446355], [0.793942, 9.091281, 12.715098], [2.376388, 6.941851, 12.058913], [0.79224, 4.832403, 11.344031], [2.377887, 2.711501, 10.606386], [0.793261, 7.656056, 9.945737], [2.376628, 5.536842, 9.208613], [0.792037, 3.426314, 8.493251], [2.376677, 1.279292, 7.837538], [0.795511, 6.232645, 7.098835], [2.372683, 4.157323, 6.293136], [0.782823, 2.001057, 5.771706], [7.148879, 3.588591, 15.546918], [3.949447, 8.178669, 16.825521], [5.527899, 5.816038, 17.128959], [3.929133, 3.709038, 18.073079], [5.524448, 8.627111, 18.895428], [3.940651, 6.494264, 19.431504], [5.523095, 4.395319, 20.135757], [3.937007, 6.013798, 0.430955], [5.528824, 3.914074, 1.139179], [3.939018, 1.782675, 1.673345], [5.509674, 6.710473, 2.486788], [3.943193, 4.597463, 3.434503], [5.53197, 2.244985, 3.738433], [2.395134, 6.810028, 5.013597], [5.545421, 8.377537, 14.767217], [3.960151, 6.216652, 14.268536], [5.550487, 4.137745, 13.446355], [3.962926, 9.091304, 12.715069], [5.54555, 6.941851, 12.058913], [3.961356, 4.833144, 11.344172], [5.546643, 2.711501, 10.606386], [3.962265, 7.656693, 9.945651], [5.546084, 5.536842, 9.208613], [3.960969, 3.426446, 8.497325], [5.549175, 1.279292, 7.837538], [3.965948, 6.232438, 7.106633], [5.547619, 4.157323, 6.293136], [3.960804, 1.998862, 5.787875], [0.812291, 3.588591, 15.546918], [7.118997, 8.176579, 16.826139], [8.696393, 5.815617, 17.133963], [7.099521, 3.709097, 18.073559], [8.692218, 8.628275, 18.896864], [7.11063, 6.494711, 19.438286], [8.690207, 4.397225, 20.143471], [7.108039, 6.016127, 0.442033], [8.693851, 3.920192, 1.141378], [7.11361, 1.785077, 1.689334], [8.682333, 6.717802, 2.49873], [7.123659, 4.602013, 3.465705], [8.702647, 2.292976, 3.732694], [5.566036, 6.810028, 5.013597], [8.714004, 8.377687, 14.76718], [7.129036, 6.216339, 14.267715], [8.719148, 4.137902, 13.446919], [7.13191, 9.091281, 12.715098], [8.714169, 6.941887, 12.058917], [7.130472, 4.832403, 11.344031], [8.715465, 2.711642, 10.605653], [7.131269, 7.656056, 9.945737], [8.714556, 5.537887, 9.208119], [7.129901, 3.426314, 8.493251], [8.716126, 1.282398, 7.834325], [7.136385, 6.232645, 7.098835], [8.713351, 4.164623, 6.294636], [7.138785, 2.001057, 5.771706]]}, "relaxed_by_dft_angstrom": {"symbols": ["W", "W", "W", "W", "W", "W", "W", "W", "W", "W", "W", "W", "W", "W", "W", "W", "W", "W", "W", "W", "W", "W", "W", "W", "W", "W", "W", "W", "W", "W", "W", "W", "W", "W", "W", "W", "W", "W", "W", "W", "W", "W", "W", "W", "W", "W", "W", "W", "W", "W", "W", "W", "W", "W", "W", "W", "W", "W", "W", "W", "W", "W", "W", "W", "W", "W", "W", "W", "Re", "W", "W", "W", "W", "W", "W", "W", "W", "W", "W", "W", "W", "W", "W", "W"], "cell": [[9.5064, 0.0, 0.0], [0.0, 7.085652, 0.0], [0.0, 3.306638, 20.520443]], "positions": [[4.152154, 3.590433, 15.562537], [0.746459, 8.166964, 16.823661], [2.287459, 5.827011, 17.128644], [0.590665, 3.708178, 18.077653], [2.248269, 8.632658, 18.890492], [0.664419, 6.499196, 19.444181], [2.225519, 4.399258, 20.134492], [0.639469, 6.015081, 0.447939], [2.248679, 3.914254, 1.133596], [0.661393, 1.783611, 1.695348], [2.17159, 6.706156, 2.494744], [0.690227, 4.569429, 3.48489], [2.337532, 2.245632, 3.736522], [8.887431, 6.825445, 5.014134], [2.423526, 8.383119, 14.763043], [0.83799, 6.207644, 14.270277], [2.467214, 4.135394, 13.446299], [0.862898, 9.092601, 12.71532], [2.440032, 6.941625, 12.059543], [0.857022, 4.834489, 11.344189], [2.446326, 2.714532, 10.605038], [0.861427, 7.65988, 9.945674], [2.441635, 5.540166, 9.208922], [0.856234, 3.434101, 8.489834], [2.446097, 1.28408, 7.836656], [0.881921, 6.237954, 7.098672], [2.420079, 4.162349, 6.285514], [0.833048, 1.997207, 5.777274], [7.314707, 3.594508, 15.563789], [3.915118, 8.166177, 16.823467], [5.456699, 5.824467, 17.124845], [3.755224, 3.708507, 18.072628], [5.418673, 8.633711, 18.889823], [3.834151, 6.497516, 19.435459], [5.39657, 4.399619, 20.132483], [3.809999, 6.01624, 0.432355], [5.42296, 3.91584, 1.133991], [3.833668, 1.780099, 1.673832], [5.334988, 6.707753, 2.494422], [3.873402, 4.585403, 3.428667], [5.498894, 2.242342, 3.737872], [2.573187, 6.796138, 4.997711], [5.593444, 8.380937, 14.762982], [4.006206, 6.210114, 14.268925], [5.637267, 4.135433, 13.443184], [4.031548, 9.093179, 12.715562], [5.608816, 6.941796, 12.059235], [4.025052, 4.835264, 11.34545], [5.615099, 2.714409, 10.604305], [4.030214, 7.660139, 9.947919], [5.609933, 5.540434, 9.20984], [4.025017, 3.433654, 8.496353], [5.619282, 1.285319, 7.836868], [4.05243, 6.239122, 7.113395], [5.595554, 4.16187, 6.286131], [4.010607, 1.993468, 5.794392], [0.970934, 3.593789, 15.567882], [7.085764, 8.169995, 16.823754], [8.625115, 5.829547, 17.137374], [6.931148, 3.707843, 18.073831], [8.587259, 8.634096, 18.895339], [7.003141, 6.498956, 19.440567], [8.565797, 4.400467, 20.141621], [6.981348, 6.015291, 0.447157], [8.588748, 3.921738, 1.138677], [7.007226, 1.783153, 1.689068], [8.51096, 6.716818, 2.502681], [7.055354, 4.563949, 3.452366], [8.665063, 2.290352, 3.723288], [5.732371, 6.792671, 5.000146], [8.761212, 8.380743, 14.762998], [7.176712, 6.208451, 14.269848], [8.805472, 4.133735, 13.440706], [7.200736, 9.092787, 12.714908], [8.777989, 6.941582, 12.058722], [7.195088, 4.834903, 11.343792], [8.784174, 2.714963, 10.603258], [7.199443, 7.660476, 9.947512], [8.78013, 5.540613, 9.208344], [7.194564, 3.432396, 8.490266], [8.78555, 1.287083, 7.833547], [7.223232, 6.240959, 7.111759], [8.759118, 4.167597, 6.282841], [7.186448, 1.994618, 5.771495]]}}, {"cell": "Σ5(210) tilt boundary with one Re", "site": "in place of one W, 0.1 Å from site 1, 12 neighbours at 2.51–3.18 Å and the next at 4.10", "energy_from_the_grain_eV": -0.542, "k_mesh": [4, 5, 2], "energy_eV": -873832.2608157743, "stress_GPa": [[3.5605, -0.0096, -0.1585], [-0.0096, 5.7967, -0.0033], [-0.1585, -0.0033, 0.0387]], "total_site_moment_bohr_magnetons": 0.0, "start_made_by": "relaxation in the learned potential PET-OMat", "start_angstrom": {"symbols": ["W", "W", "W", "W", "W", "W", "W", "W", "W", "W", "W", "W", "W", "W", "W", "W", "W", "W", "W", "W", "W", "W", "W", "W", "W", "W", "W", "W", "Re", "W", "W", "W", "W", "W", "W", "W", "W", "W", "W", "W", "W", "W", "W", "W", "W", "W", "W", "W", "W", "W", "W", "W", "W", "W", "W", "W", "W", "W", "W", "W", "W", "W", "W", "W", "W", "W", "W", "W", "W", "W", "W", "W", "W", "W", "W", "W", "W", "W", "W", "W", "W", "W", "W", "W"], "cell": [[9.5064, 0.0, 0.0], [0.0, 7.085652, 0.0], [0.0, 3.306638, 20.520443]], "positions": [[4.015829, 3.585081, 15.559767], [0.78116, 8.15116, 16.822175], [2.358792, 5.787447, 17.119651], [0.776638, 3.67807, 18.080739], [2.354617, 8.596407, 18.892438], [0.770118, 6.463992, 19.42031], [2.352606, 4.366135, 20.136914], [0.767066, 5.985814, 0.429029], [2.35625, 3.88618, 1.130575], [0.76701, 1.755245, 1.666095], [2.344732, 6.677748, 2.4914], [0.773753, 4.572595, 3.431822], [2.365046, 2.213215, 3.737916], [8.736084, 6.8048, 5.015517], [2.376403, 8.410075, 14.775754], [0.793158, 6.239376, 14.270298], [2.381547, 4.173961, 13.480466], [0.792685, 9.124239, 12.72845], [2.376568, 6.975537, 12.068076], [0.796026, 4.863633, 11.355527], [2.377864, 2.744864, 10.621266], [0.793365, 7.68891, 9.959232], [2.376955, 5.565438, 9.223643], [0.792256, 3.456451, 8.504584], [2.378525, 1.306498, 7.850418], [0.796872, 6.261532, 7.12089], [2.37575, 4.182544, 6.296791], [0.79184, 2.01866, 5.796662], [7.149384, 3.571831, 15.494885], [3.948932, 8.15116, 16.822175], [5.531614, 5.793551, 17.081846], [3.912827, 3.67807, 18.080739], [5.522765, 8.601513, 18.886256], [3.942383, 6.463992, 19.42031], [5.526971, 4.364604, 20.115896], [3.938147, 5.985814, 0.429029], [5.526845, 3.885517, 1.124884], [3.942224, 1.755245, 1.666095], [5.516789, 6.677014, 2.486837], [3.943831, 4.572595, 3.431822], [5.535163, 2.213129, 3.736498], [2.396184, 6.804462, 5.018739], [5.552823, 8.405549, 14.777887], [3.958342, 6.239376, 14.270298], [5.556339, 4.170184, 13.470055], [3.964365, 9.124239, 12.72845], [5.544589, 6.971248, 12.072818], [3.957885, 4.863633, 11.355527], [5.545988, 2.744798, 10.620144], [3.962364, 7.68891, 9.959232], [5.545589, 5.56594, 9.221921], [3.960881, 3.456451, 8.504584], [5.547544, 1.306452, 7.849971], [3.966223, 6.261532, 7.12089], [5.544863, 4.18262, 6.295862], [3.960967, 2.01866, 5.796662], [0.77654, 3.585081, 15.559767], [7.118246, 8.140869, 16.82709], [8.692371, 5.793551, 17.081846], [7.097932, 3.674337, 17.991966], [8.69287, 8.601513, 18.886256], [7.10945, 6.456244, 19.408551], [8.684642, 4.364604, 20.115896], [7.105806, 5.988981, 0.417047], [8.692056, 3.885517, 1.124884], [7.107817, 1.755871, 1.662604], [8.679075, 6.677014, 2.486837], [7.111992, 4.573244, 3.427599], [8.70133, 2.213129, 3.736498], [5.562685, 6.8048, 5.015517], [8.706384, 8.405549, 14.777887], [7.12895, 6.236211, 14.278055], [8.713156, 4.170184, 13.470055], [7.131725, 9.116229, 12.719724], [8.714947, 6.971248, 12.072818], [7.130155, 4.862312, 11.359066], [8.716141, 2.744798, 10.620144], [7.131064, 7.686475, 9.958586], [8.714722, 5.56594, 9.221921], [7.129768, 3.456314, 8.505719], [8.715907, 1.306452, 7.849971], [7.134747, 6.260809, 7.118907], [8.713038, 4.18262, 6.295862], [7.129603, 2.017875, 5.79693]]}, "relaxed_by_dft_angstrom": {"symbols": ["W", "W", "W", "W", "W", "W", "W", "W", "W", "W", "W", "W", "W", "W", "W", "W", "W", "W", "W", "W", "W", "W", "W", "W", "W", "W", "W", "W", "Re", "W", "W", "W", "W", "W", "W", "W", "W", "W", "W", "W", "W", "W", "W", "W", "W", "W", "W", "W", "W", "W", "W", "W", "W", "W", "W", "W", "W", "W", "W", "W", "W", "W", "W", "W", "W", "W", "W", "W", "W", "W", "W", "W", "W", "W", "W", "W", "W", "W", "W", "W", "W", "W", "W", "W"], "cell": [[9.5064, 0.0, 0.0], [0.0, 7.085652, 0.0], [0.0, 3.306638, 20.520443]], "positions": [[4.064993, 3.586577, 15.560784], [0.780879, 8.157384, 16.823856], [2.355157, 5.795329, 17.119925], [0.783498, 3.682424, 18.085424], [2.350432, 8.595629, 18.895963], [0.766313, 6.468858, 19.427555], [2.346263, 4.366451, 20.136401], [0.758127, 5.987707, 0.432469], [2.34876, 3.885237, 1.134188], [0.760474, 1.75596, 1.669265], [2.326759, 6.675954, 2.493423], [0.768033, 4.566004, 3.432716], [2.364071, 2.209148, 3.741595], [8.757394, 6.803369, 5.015022], [2.376364, 8.414429, 14.776429], [0.794784, 6.234597, 14.276562], [2.381991, 4.166682, 13.490311], [0.793011, 9.119948, 12.728014], [2.380176, 6.97049, 12.070695], [0.801342, 4.861008, 11.353051], [2.38178, 2.743526, 10.622144], [0.798881, 7.686463, 9.959463], [2.38203, 5.564274, 9.222072], [0.799681, 3.455171, 8.501788], [2.385371, 1.306151, 7.851547], [0.807157, 6.260361, 7.121774], [2.381212, 4.180385, 6.296999], [0.798363, 2.016862, 5.796204], [7.131266, 3.591446, 15.480839], [3.944797, 8.156994, 16.824198], [5.531203, 5.801744, 17.099441], [3.900443, 3.68302, 18.084404], [5.516248, 8.604638, 18.887866], [3.934919, 6.468906, 19.427221], [5.518963, 4.369822, 20.115208], [3.930283, 5.988453, 0.431983], [5.519957, 3.887753, 1.127623], [3.934643, 1.755691, 1.668872], [5.501405, 6.675907, 2.489409], [3.938936, 4.567323, 3.430931], [5.535362, 2.209544, 3.737945], [2.418906, 6.804645, 5.018533], [5.557302, 8.40444, 14.774429], [3.95765, 6.233235, 14.277688], [5.553487, 4.161626, 13.443162], [3.966793, 9.11897, 12.727848], [5.548636, 6.965467, 12.070918], [3.960412, 4.860974, 11.352998], [5.549634, 2.739415, 10.613386], [3.966491, 7.686358, 9.959581], [5.549689, 5.563848, 9.218462], [3.965473, 3.455383, 8.502133], [5.554029, 1.304234, 7.848207], [3.975553, 6.260507, 7.123223], [5.550336, 4.181359, 6.29482], [3.96772, 2.018178, 5.796705], [0.721836, 3.582271, 15.558471], [7.117754, 8.159333, 16.838548], [8.686869, 5.799166, 17.101128], [7.095644, 3.67796, 17.991016], [8.692664, 8.60412, 18.889061], [7.103522, 6.463703, 19.411894], [8.67859, 4.368859, 20.115166], [7.097158, 5.99639, 0.416757], [8.683388, 3.887275, 1.127497], [7.100956, 1.756461, 1.661097], [8.662798, 6.675849, 2.488359], [7.106544, 4.571381, 3.418395], [8.698851, 2.209973, 3.73817], [5.577417, 6.803098, 5.015915], [8.699002, 8.409325, 14.775972], [7.130134, 6.242124, 14.271458], [8.715048, 4.164022, 13.447457], [7.133022, 9.11202, 12.712185], [8.718553, 6.966951, 12.071898], [7.134649, 4.859894, 11.35265], [8.720743, 2.739831, 10.614074], [7.136094, 7.683508, 9.955896], [8.721465, 5.564114, 9.218677], [7.136098, 3.455765, 8.502685], [8.723347, 1.304233, 7.848178], [7.144631, 6.259179, 7.116471], [8.718971, 4.181123, 6.294411], [7.135872, 2.017279, 5.797558]]}}, {"cell": "Σ5(210) tilt boundary with one Re", "site": "in place of one W, 0.0 Å from site 4, 12 neighbours at 2.51–3.20 Å and the next at 4.04", "energy_from_the_grain_eV": -0.51, "k_mesh": [4, 5, 2], "energy_eV": -873832.230291177, "stress_GPa": [[3.6461, -0.0169, -0.1226], [-0.0169, 5.7737, -0.2764], [-0.1226, -0.2764, -0.133]], "total_site_moment_bohr_magnetons": 0.0, "start_made_by": "relaxation in the learned potential PET-OMat", "start_angstrom": {"symbols": ["W", "W", "W", "Re", "W", "W", "W", "W", "W", "W", "W", "W", "W", "W", "W", "W", "W", "W", "W", "W", "W", "W", "W", "W", "W", "W", "W", "W", "W", "W", "W", "W", "W", "W", "W", "W", "W", "W", "W", "W", "W", "W", "W", "W", "W", "W", "W", "W", "W", "W", "W", "W", "W", "W", "W", "W", "W", "W", "W", "W", "W", "W", "W", "W", "W", "W", "W", "W", "W", "W", "W", "W", "W", "W", "W", "W", "W", "W", "W", "W", "W", "W", "W", "W"], "cell": [[9.5064, 0.0, 0.0], [0.0, 7.085652, 0.0], [0.0, 3.306638, 20.520443]], "positions": [[4.017078, 3.584454, 15.537164], [0.780647, 8.148433, 16.821355], [2.355804, 5.795975, 17.093062], [0.760333, 3.681641, 18.118441], [2.350127, 8.620754, 18.881965], [0.771851, 6.47738, 19.415853], [2.351083, 4.381534, 20.123388], [0.768207, 5.996915, 0.432237], [2.356789, 3.898603, 1.120638], [0.770218, 1.769447, 1.666032], [2.346844, 6.691739, 2.484264], [0.774393, 4.583698, 3.427106], [2.365183, 2.225966, 3.735852], [8.736457, 6.806588, 5.014669], [2.376411, 8.392241, 14.774026], [0.791351, 6.219078, 14.278961], [2.377232, 4.154789, 13.47637], [0.794126, 9.109784, 12.730503], [2.375438, 6.957942, 12.067244], [0.792556, 4.847908, 11.361043], [2.37651, 2.730747, 10.617357], [0.793465, 7.675343, 9.958346], [2.375806, 5.554699, 9.219242], [0.792169, 3.446612, 8.504496], [2.378291, 1.298132, 7.846705], [0.797148, 6.25411, 7.119198], [2.375546, 4.178198, 6.295869], [0.792004, 2.014311, 5.793795], [7.112892, 3.584454, 15.537164], [3.947427, 8.164842, 16.823463], [5.527593, 5.802633, 17.124359], [3.912714, 3.696438, 18.058253], [5.523418, 8.61919, 18.886058], [3.939206, 6.478758, 19.41868], [5.521407, 4.383204, 20.121245], [3.936016, 6.002156, 0.42229], [5.525051, 3.900621, 1.124699], [3.941466, 1.769351, 1.668996], [5.513533, 6.689739, 2.484954], [3.943432, 4.584417, 3.427733], [5.533847, 2.225601, 3.735119], [2.393513, 6.806588, 5.014669], [5.545204, 8.378611, 14.767129], [3.958644, 6.227669, 14.269108], [5.550348, 4.152221, 13.438108], [3.960851, 9.106588, 12.720871], [5.545369, 6.957802, 12.061227], [3.957381, 4.848647, 11.353899], [5.546665, 2.729197, 10.611136], [3.961698, 7.67479, 9.955178], [5.545756, 5.554352, 9.217037], [3.960392, 3.446429, 8.503503], [5.547326, 1.297306, 7.845294], [3.965508, 6.253431, 7.117299], [5.544551, 4.177755, 6.294927], [3.960188, 2.013421, 5.794169], [0.811785, 3.57234, 15.619058], [7.120267, 8.164842, 16.823463], [8.699382, 5.795975, 17.093062], [7.114352, 3.696438, 18.058253], [8.696709, 8.620754, 18.881965], [7.110896, 6.478758, 19.41868], [8.69173, 4.381534, 20.123388], [7.106797, 6.002156, 0.42229], [8.693313, 3.898603, 1.120638], [7.10537, 1.769351, 1.668996], [8.680221, 6.691739, 2.484264], [7.111754, 4.584417, 3.427733], [8.70251, 2.225966, 3.735852], [5.564985, 6.807616, 5.014545], [8.713996, 8.392241, 14.774026], [7.130458, 6.227669, 14.269108], [8.723464, 4.154789, 13.47637], [7.133801, 9.106588, 12.720871], [8.715299, 6.957942, 12.067244], [7.13413, 4.848647, 11.353899], [8.716819, 2.730747, 10.617357], [7.131631, 7.67479, 9.955178], [8.715705, 5.554699, 9.219242], [7.130346, 3.446429, 8.503503], [8.716361, 1.298132, 7.846705], [7.135188, 6.253431, 7.117299], [8.713555, 4.178198, 6.295869], [7.130219, 2.013421, 5.794169]]}, "relaxed_by_dft_angstrom": {"symbols": ["W", "W", "W", "Re", "W", "W", "W", "W", "W", "W", "W", "W", "W", "W", "W", "W", "W", "W", "W", "W", "W", "W", "W", "W", "W", "W", "W", "W", "W", "W", "W", "W", "W", "W", "W", "W", "W", "W", "W", "W", "W", "W", "W", "W", "W", "W", "W", "W", "W", "W", "W", "W", "W", "W", "W", "W", "W", "W", "W", "W", "W", "W", "W", "W", "W", "W", "W", "W", "W", "W", "W", "W", "W", "W", "W", "W", "W", "W", "W", "W", "W", "W", "W", "W"], "cell": [[9.5064, 0.0, 0.0], [0.0, 7.085652, 0.0], [0.0, 3.306638, 20.520443]], "positions": [[4.032922, 3.593066, 15.534644], [0.772175, 8.169488, 16.821549], [2.344625, 5.814615, 17.117545], [0.733652, 3.694725, 18.110732], [2.332831, 8.626282, 18.885413], [0.751331, 6.486613, 19.421418], [2.325011, 4.385819, 20.122055], [0.742464, 6.003254, 0.432227], [2.335042, 3.900906, 1.12341], [0.749307, 1.771029, 1.665691], [2.307058, 6.690414, 2.485777], [0.758743, 4.576572, 3.425094], [2.359905, 2.220301, 3.738309], [8.782496, 6.804891, 5.015177], [2.383823, 8.386804, 14.771526], [0.799832, 6.21199, 14.282672], [2.391741, 4.145697, 13.459702], [0.805148, 9.102893, 12.72632], [2.386902, 6.951587, 12.06688], [0.804564, 4.844769, 11.355277], [2.389664, 2.725865, 10.61248], [0.806474, 7.671441, 9.958641], [2.388752, 5.551633, 9.216699], [0.805615, 3.444306, 8.502512], [2.393597, 1.295887, 7.845655], [0.817702, 6.25336, 7.122508], [2.386636, 4.177335, 6.291547], [0.804641, 2.0128, 5.794722], [7.133861, 3.589963, 15.531947], [3.941724, 8.176028, 16.823469], [5.51619, 5.806855, 17.132909], [3.885955, 3.704342, 18.058976], [5.505916, 8.626445, 18.888812], [3.919694, 6.487332, 19.4214], [5.496882, 4.38756, 20.126084], [3.910821, 6.007481, 0.424194], [5.503518, 3.904961, 1.128875], [3.919903, 1.771418, 1.669531], [5.472771, 6.69013, 2.490747], [3.927729, 4.579448, 3.42646], [5.527839, 2.223902, 3.736204], [2.433771, 6.804835, 5.014299], [5.552141, 8.383097, 14.764314], [3.967653, 6.222137, 14.271394], [5.563075, 4.146999, 13.430124], [3.972652, 9.101526, 12.718805], [5.55713, 6.952294, 12.060186], [3.971559, 4.845167, 11.349709], [5.559174, 2.725033, 10.606679], [3.974903, 7.670979, 9.954523], [5.558675, 5.551106, 9.213718], [3.973785, 3.444134, 8.501188], [5.562578, 1.294366, 7.843982], [3.98597, 6.251261, 7.118257], [5.556156, 4.174201, 6.291941], [3.972517, 2.010829, 5.794955], [0.837704, 3.566308, 15.605392], [7.116591, 8.173236, 16.823056], [8.6902, 5.804431, 17.129243], [7.080288, 3.701938, 18.060276], [8.679317, 8.629547, 18.885486], [7.090874, 6.486414, 19.421977], [8.667513, 4.38549, 20.126976], [7.081033, 6.007114, 0.425188], [8.671869, 3.901695, 1.124483], [7.084968, 1.771117, 1.670414], [8.640107, 6.690168, 2.487006], [7.095569, 4.578651, 3.427047], [8.696694, 2.220294, 3.738094], [5.60545, 6.807764, 5.017005], [8.720384, 8.387516, 14.770852], [7.136705, 6.221873, 14.269484], [8.735875, 4.145684, 13.462234], [7.14362, 9.101297, 12.717753], [8.727544, 6.951728, 12.067065], [7.144133, 4.845076, 11.349839], [8.728806, 2.725907, 10.612991], [7.144606, 7.670813, 9.954098], [8.728552, 5.551561, 9.217058], [7.144011, 3.44391, 8.501001], [8.731672, 1.29578, 7.846049], [7.15606, 6.251138, 7.118195], [8.725404, 4.176608, 6.291842], [7.142762, 2.010217, 5.794811]]}}], "run_times": ["r²SCAN equation of state in the DFT code (1 atoms): 12 s on 16 vCPUs (Intel Xeon).", "vibrations with the learned potential PET-OMat (128 atoms): 84 s on 16 vCPUs (AMD EPYC).", "search for sites, and vibrations, with the learned potential PET-OMat, 4 runs (84 to 128 atoms): 135 to 273 s each on 16 vCPUs (AMD EPYC).", "r²SCAN relaxation, 10 runs (84 to 128 atoms): 60 to 1,355 s each on 16 vCPUs (AMD EPYC, Intel Xeon).", "search for the boundary's structure with the learned potential PET-OMat, 3 runs (84 to 108 atoms): 39 to 58 s each on 16 vCPUs (AMD EPYC, Intel Xeon).", "r²SCAN relaxation, 4 runs (96 atoms): 114 to 179 s each on 60 vCPUs (AMD EPYC)."]}